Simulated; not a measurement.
{"material": "GdB₂ on Ge(110)", "family": "metallic compounds on silicon and germanium", "design": {"semiconductor": "Ge", "face": "(110)", "contact": "GdB2"}, "name": "GdB₂ on Ge(110)", "semiconductor": "Ge", "semiconductor_face": "(110)", "contact": "GdB2", "contact_structure": "relaxed from COD 1510702", "contact_space_group": "P6/mmm", "spin": "none, so any magnetic order is left out", "terminating_element": null, "segregated_element": null, "method": "Periodic cells of alternating semiconductor and contact, each with two interfaces and its own orientation of the contact, which takes the strain. The learned potential PET-MAD chose each cell's endings and arrangement. Our DFT code then relaxed all but the semiconductor's middle in r²SCAN (PAW, 480 eV). A barrier joins r²SCAN's Fermi level to the bulk's HSE06 band edges through the electrostatic potential in that middle, with spin–orbit coupling in the valence edge. It and the interface energy are means of the cell's two interfaces. The interface energy is against the bulk semiconductor and the strained contact, whose strain energy is the learned potential's, at the chemical potentials given, which are in the middle of any range that is left free, and against the pure element for any added atoms. That with no reservoir has each cell at the potentials that favour it least, of those that the two crystals allow. A relaxation has settled once its forces are under 0.12 eV/Å and the next step promises under 0.03 eV, or once they are under 0.35 eV/Å and two steps have gained under 0.03 eV.", "check_against_measurements": {"summary": "This method failed its comparison with measurements on such contacts. Against published barriers of 12 compound contacts on Si and Ge, half of them sputtered nitrides and most with one reading, it was 0.30 eV off (root mean square). The difference between two contacts was 0.36 eV off, which is worse than the 0.26 eV of predicting none, and had the right sign in only 7 of 18 pairs that differ by 0.2 eV or more. Three of the nitrides, including the worst miss, had an amorphous layer at the interface, which the calculation lacks, but it fails without them too. SiGe and interface energies are unchecked. So these values are this method's, and aren't known to be a real contact's.", "properties": {}}, "known_limit": "In the comparison with measurements, six of the seven contacts on Ge whose electron barriers were calculated under 0.35 eV measure 0.49 to 0.60 eV. So a low calculated electron barrier on Ge, or a high one for holes, is probably not a real contact's. Where our DFT code holds a lanthanide's 4f shell in the core, it uses pslibrary's PAW files with an added f projector. That projector was set by agreement with VASP, so a repeat in VASP isn't wholly independent.", "notes": ["the 4f electrons of Gd are held in the core, as for a trivalent atom", "every interface is clean and at 0 K; the search lets the outer 3 to 4 Å of each crystal mix, which for a reactive metal can take up most or all of the contact, as that may be only 11 Å thick", "the search is short and can miss the lowest arrangement, and the barriers have no image lowering or band bending", "the k-mesh is shifted to leave out the zone's centre, so states at a band's very edge aren't sampled; a negative barrier means that the Fermi level lies in the band, and its size is rough", "VASP supplied the band edges' small steps from the k-mesh to the true extrema, and the spin–orbit shift", "the learned potential was given Y in place of Gd"], "caution": "Some of these results are doubtful; see the notes after them.", "electron_barrier_eV": 0.54, "hole_barrier_eV": 0.11, "hse06_band_gap_eV": 0.65, "interface_energy_J_per_m2": 0.37, "interface_energy_with_no_reservoir_J_per_m2": 1.12, "values_are": "means over the cells", "cells_without_a_result": 0, "barrier_standard_error_eV": 0.08, "barrier_standard_error_is": "from these cells' scatter", "chemical_potentials_against_the_elements_eV": {"Ge": 0.0, "Gd": -0.86, "B": -0.43}, "cells": [{"contact_face": "(0001)", "contact_strains_percent": [0.9, -1.1], "area_angstrom2": 113.9, "formula": "B72Gd51Ge130", "electron_barrier_eV": 0.34, "hole_barrier_eV": 0.31, "interface_energy_J_per_m2": 0.28, "k_mesh": [6, 2, 1], "largest_force_eV_per_angstrom": 0.054, "relaxation_settled": true, "thickest_mixed_layer_angstrom": 1.5, "contact_atoms": 123, "contact_atoms_over_3.6_angstrom_from_the_semiconductors": 96, "structure_from_the_learned_potential": {"lattice_angstrom": [[0.0, 5.676, 0.0], [-20.067, 0.0, 0.0], [-9.972, -2.307, 40.815]], "species": ["B", "B", "B", "B", "B", "B", "B", "B", "B", "B", "B", "B", "B", "B", "B", "B", "B", "B", "B", "B", "B", "B", "B", "B", "Gd", "Gd", "Gd", "Gd", "Gd", "Gd", "Gd", "Gd", "Gd", "Gd", "Gd", "Gd", "Ge", "Ge", "Ge", "Ge", "Ge", "Ge", "Ge", "Ge", "Ge", "Ge", "Gd", "Ge", "Ge", "Ge", "Ge", "Ge", "Ge", "Ge", "Ge", "Ge", "Ge", "Ge", "Ge", "Ge", "Ge", "Ge", "Ge", "Ge", "Ge", "Ge", "Ge", "Ge", "Ge", "Ge", "Ge", "Ge", "Ge", "Ge", "Ge", "Ge", "Ge", "Ge", "Ge", "Ge", "Ge", "Ge", "Ge", "Ge", "Ge", "Ge", "Ge", "Ge", "Ge", "Ge", "Ge", "Ge", "Ge", "Ge", "Ge", "Ge", "Ge", "Ge", "Ge", "Ge", "Ge", "Ge", "Ge", "Ge", "Ge", "Ge", "Ge", "Ge", "Ge", "Ge", "Ge", "Ge", "Ge", "Ge", "Ge", "Ge", "Ge", "Ge", "Ge", "Ge", "Ge", "Ge", "Ge", "Ge", "Ge", "Ge", "Ge", "Ge", "Ge", "Ge", "Ge", "Ge", "Ge", "Ge", "Ge", "Ge", "Ge", "Ge", "Ge", "Ge", "Ge", "Ge", "Ge", "Ge", "Ge", "Ge", "Ge", "Ge", "Ge", "Ge", "Ge", "Ge", "Ge", "Ge", "Ge", "Ge", "Ge", "Gd", "Gd", "Ge", "Ge", "Ge", "Ge", "Ge", "Ge", "Ge", "Ge", "Ge", "Ge", "Gd", "Gd", "Gd", "Gd", "Gd", "Gd", "Gd", "Gd", "Gd", "Gd", "Gd", "Gd", "B", "B", "B", "B", "B", "B", "B", "B", "B", "B", "B", "B", "B", "B", "B", "B", "B", "B", "B", "B", "B", "B", "B", "B", "Gd", "Gd", "Gd", "Gd", "Gd", "Gd", "Gd", "Gd", "Gd", "Gd", "Gd", "Gd", "B", "B", "B", "B", "B", "B", "B", "B", "B", "B", "B", "B", "B", "B", "B", "B", "B", "B", "B", "B", "B", "B", "B", "B", "Gd", "Gd", "Gd", "Gd", "Gd", "Gd", "Gd", "Gd", "Gd", "Gd", "Gd", "Gd"], "cartesian_positions_angstrom": [[-17.122, 4.574, -16.511], [-17.143, 2.66, -16.509], [-7.091, 4.585, -16.5], [-7.062, 2.697, -16.502], [-8.774, 5.521, -16.478], [-15.457, 1.676, -16.482], [-13.795, 2.628, -16.471], [-15.462, 5.504, -16.479], [-8.783, 1.691, -16.472], [-18.808, 5.56, -16.497], [-10.437, 2.64, -16.463], [-13.786, 4.535, -16.465], [-18.801, 1.731, -16.493], [-0.398, 4.616, -16.494], [-5.387, 1.761, -16.482], [-10.441, 4.547, -16.453], [-0.41, 2.706, -16.487], [-5.388, 5.57, -16.476], [-12.119, 1.666, -16.44], [-12.115, 5.49, -16.438], [-3.74, 4.613, -16.471], [-3.742, 2.718, -16.461], [-2.062, 1.764, -16.461], [-2.059, 5.578, -16.464], [-15.487, 3.568, -14.71], [-18.78, 3.659, -14.725], [-8.735, 3.587, -14.704], [-12.136, 3.551, -14.64], [-7.066, 0.821, -14.656], [-5.461, 3.698, -14.657], [-2.051, 3.696, -14.638], [-17.131, 0.774, -14.601], [-13.811, 0.724, -14.536], [-0.376, 0.841, -14.548], [-3.707, 0.825, -14.53], [-10.444, 0.753, -14.501], [-8.464, 5.253, -12.444], [-5.488, 1.997, -12.385], [-10.344, 3.189, -12.301], [-14.103, 2.951, -12.235], [-0.041, 4.239, -12.241], [-3.874, 4.054, -12.234], [-18.034, 2.654, -12.196], [-16.154, 4.558, -12.179], [-12.275, 4.811, -12.144], [-1.916, 2.403, -12.149], [-7.723, 2.998, -10.946], [-20.019, 5.542, -10.125], [-14.135, 1.63, -10.113], [-10.192, 1.65, -10.094], [-5.763, 1.115, -10.054], [-18.088, 1.43, -10.078], [-3.832, 5.328, -10.083], [-16.072, 0.073, -10.057], [-8.122, 0.142, -10.043], [-1.952, 1.258, -10.028], [-12.158, 0.19, -9.999], [-5.951, 2.767, -8.101], [-1.944, 2.746, -8.048], [-12.099, 4.342, -8.047], [-18.055, 2.824, -8.046], [-8.022, 4.257, -8.049], [-16.08, 4.306, -8.052], [-20.045, 4.235, -8.041], [-14.09, 2.894, -8.02], [-10.098, 2.913, -7.996], [-3.931, 4.153, -7.972], [-14.047, 1.419, -6.02], [-10.033, 1.419, -6.02], [-6.02, 1.419, -6.02], [-2.007, 1.419, -6.02], [-18.06, 1.419, -6.02], [-12.04, 0.0, -6.02], [-8.027, 0.0, -6.02], [-4.013, 0.0, -6.02], [0.0, 0.0, -6.02], [-16.053, 0.0, -6.02], [-12.04, 4.257, -4.013], [-8.027, 4.257, -4.013], [-4.013, 4.257, -4.013], [0.0, 4.257, -4.013], [-16.053, 4.257, -4.013], [-10.033, 2.838, -4.013], [-6.02, 2.838, -4.013], [-2.007, 2.838, -4.013], [-18.06, 2.838, -4.013], [-14.047, 2.838, -4.013], [-10.033, 1.419, -2.007], [-6.02, 1.419, -2.007], [-2.007, 1.419, -2.007], [-18.06, 1.419, -2.007], [-14.047, 1.419, -2.007], [-8.027, 0.0, -2.007], [-4.013, 0.0, -2.007], [0.0, 0.0, -2.007], [-16.053, 0.0, -2.007], [-12.04, 0.0, -2.007], [-8.027, 4.257, 0.0], [-4.013, 4.257, 0.0], [0.0, 4.257, 0.0], [-16.053, 4.257, 0.0], [-12.04, 4.257, 0.0], [-6.02, 2.838, 0.0], [-2.007, 2.838, 0.0], [-18.06, 2.838, 0.0], [-14.047, 2.838, 0.0], [-10.033, 2.838, 0.0], [-6.02, 1.419, 2.007], [-2.007, 1.419, 2.007], [-18.06, 1.419, 2.007], [-14.047, 1.419, 2.007], [-10.033, 1.419, 2.007], [-4.013, 0.0, 2.007], [0.0, 0.0, 2.007], [-16.053, 0.0, 2.007], [-12.04, 0.0, 2.007], [-8.027, 0.0, 2.007], [-4.013, 4.257, 4.013], [0.0, 4.257, 4.013], [-16.053, 4.257, 4.013], [-12.04, 4.257, 4.013], [-8.027, 4.257, 4.013], [-2.007, 2.838, 4.013], [-18.06, 2.838, 4.013], [-14.047, 2.838, 4.013], [-10.033, 2.838, 4.013], [-6.02, 2.838, 4.013], [-2.007, 1.419, 6.02], [-18.06, 1.419, 6.02], [-14.047, 1.419, 6.02], [-10.033, 1.419, 6.02], [-6.02, 1.419, 6.02], [0.0, 0.0, 6.02], [-16.053, 0.0, 6.02], [-12.04, 0.0, 6.02], [-8.027, 0.0, 6.02], [-4.013, 0.0, 6.02], [-15.974, 4.268, 8.026], [-12.044, 4.254, 8.03], [-8.111, 4.269, 8.028], [-4.084, 4.222, 8.038], [-20.002, 4.222, 8.037], [-10.074, 2.812, 8.034], [-2.007, 2.827, 8.048], [-14.014, 2.811, 8.034], [-17.951, 2.833, 8.054], [-6.135, 2.831, 8.059], [-2.004, 1.277, 9.981], [-4.201, 0.052, 10.038], [-19.88, 0.046, 10.042], [-13.974, 1.418, 10.062], [-10.118, 1.419, 10.062], [-12.046, 5.599, 10.082], [-8.198, 5.572, 10.106], [-17.783, 1.435, 10.098], [-15.893, 5.569, 10.104], [-6.304, 1.435, 10.106], [-3.943, 2.923, 11.285], [-0.066, 2.92, 11.299], [-10.19, 2.638, 12.177], [-13.91, 2.637, 12.18], [-12.049, 4.38, 12.225], [-15.758, 4.359, 12.252], [-8.337, 4.356, 12.25], [-6.607, 2.452, 12.421], [-17.463, 2.432, 12.422], [-4.15, 0.044, 12.558], [-19.923, 0.031, 12.563], [-2.01, 4.377, 12.692], [-2.014, 1.283, 14.587], [-12.05, 1.32, 14.515], [-8.638, 1.307, 14.577], [-15.458, 1.308, 14.584], [-13.779, 4.162, 14.652], [-10.324, 4.16, 14.651], [-17.192, 4.183, 14.743], [-5.323, 1.332, 14.82], [-6.915, 4.178, 14.745], [-18.776, 1.336, 14.822], [-3.705, 4.118, 14.922], [-0.333, 4.121, 14.931], [-13.727, 0.399, 16.468], [-12.051, 3.213, 16.458], [-10.374, 0.398, 16.466], [-13.724, 2.252, 16.469], [-10.371, 2.251, 16.468], [-12.048, 5.112, 16.466], [-15.418, 3.215, 16.512], [-8.685, 3.211, 16.51], [-15.417, 5.108, 16.519], [-8.681, 5.107, 16.516], [-2.017, 5.106, 16.665], [-17.062, 0.389, 16.586], [-7.039, 0.386, 16.582], [-3.654, 0.376, 16.654], [-3.647, 2.212, 16.658], [-17.055, 2.267, 16.59], [-0.379, 0.379, 16.656], [-2.018, 3.164, 16.674], [-0.383, 2.214, 16.662], [-7.042, 2.263, 16.588], [-5.36, 5.096, 16.656], [-18.736, 5.101, 16.66], [-5.382, 3.208, 16.661], [-18.718, 3.212, 16.664], [-17.048, 4.161, 18.535], [-15.377, 1.327, 18.494], [-0.339, 4.143, 18.587], [-18.729, 1.314, 18.569], [-3.694, 4.14, 18.583], [-2.016, 1.3, 18.602], [-7.051, 4.157, 18.529], [-5.37, 1.31, 18.564], [-10.385, 4.164, 18.454], [-8.722, 1.323, 18.491], [-13.714, 4.166, 18.457], [-12.05, 1.329, 18.45], [-15.375, 3.227, 20.44], [-13.71, 0.39, 20.418], [-18.722, 3.214, 20.483], [-17.046, 0.385, 20.459], [-2.016, 3.202, 20.502], [-0.334, 0.367, 20.496], [-5.374, 3.208, 20.478], [-3.697, 0.364, 20.493], [-8.721, 3.221, 20.434], [-7.05, 0.379, 20.452], [-12.048, 3.228, 20.414], [-10.386, 0.388, 20.415], [-15.376, 5.105, 20.44], [-13.709, 2.273, 20.42], [-18.727, 5.087, 20.485], [-17.05, 2.258, 20.46], [-2.015, 5.074, 20.503], [-0.336, 2.242, 20.495], [-5.367, 5.082, 20.479], [-3.692, 2.239, 20.492], [-8.715, 5.1, 20.434], [-7.042, 2.252, 20.453], [-12.046, 5.111, 20.413], [-10.382, 2.27, 20.416], [-17.046, 4.164, 22.388], [-15.37, 1.34, 22.382], [-0.345, 4.136, 22.418], [-18.728, 1.31, 22.404], [-3.694, 4.13, 22.415], [-2.018, 1.292, 22.429], [-7.049, 4.152, 22.378], [-5.371, 1.3, 22.398], [-10.388, 4.178, 22.366], [-8.72, 1.329, 22.371], [-13.703, 4.182, 22.375], [-12.046, 1.344, 22.377]]}, "structure_relaxed_in_r2scan": {"lattice_angstrom": [[0.0, 5.676, 0.0], [-20.067, 0.0, 0.0], [-9.98, -2.298, 40.986]], "species": ["B", "B", "B", "B", "B", "B", "B", "B", "B", "B", "B", "B", "B", "B", "B", "B", "B", "B", "B", "B", "B", "B", "B", "B", "Gd", "Gd", "Gd", "Gd", "Gd", "Gd", "Gd", "Gd", "Gd", "Gd", "Gd", "Gd", "Ge", "Ge", "Ge", "Ge", "Ge", "Ge", "Ge", "Ge", "Ge", "Ge", "Gd", "Ge", "Ge", "Ge", "Ge", "Ge", "Ge", "Ge", "Ge", "Ge", "Ge", "Ge", "Ge", "Ge", "Ge", "Ge", "Ge", "Ge", "Ge", "Ge", "Ge", "Ge", "Ge", "Ge", "Ge", "Ge", "Ge", "Ge", "Ge", "Ge", "Ge", "Ge", "Ge", "Ge", "Ge", "Ge", "Ge", "Ge", "Ge", "Ge", "Ge", "Ge", "Ge", "Ge", "Ge", "Ge", "Ge", "Ge", "Ge", "Ge", "Ge", "Ge", "Ge", "Ge", "Ge", "Ge", "Ge", "Ge", "Ge", "Ge", "Ge", "Ge", "Ge", "Ge", "Ge", "Ge", "Ge", "Ge", "Ge", "Ge", "Ge", "Ge", "Ge", "Ge", "Ge", "Ge", "Ge", "Ge", "Ge", "Ge", "Ge", "Ge", "Ge", "Ge", "Ge", "Ge", "Ge", "Ge", "Ge", "Ge", "Ge", "Ge", "Ge", "Ge", "Ge", "Ge", "Ge", "Ge", "Ge", "Ge", "Ge", "Ge", "Ge", "Ge", "Ge", "Ge", "Ge", "Ge", "Ge", "Ge", "Ge", "Gd", "Gd", "Ge", "Ge", "Ge", "Ge", "Ge", "Ge", "Ge", "Ge", "Ge", "Ge", "Gd", "Gd", "Gd", "Gd", "Gd", "Gd", "Gd", "Gd", "Gd", "Gd", "Gd", "Gd", "B", "B", "B", "B", "B", "B", "B", "B", "B", "B", "B", "B", "B", "B", "B", "B", "B", "B", "B", "B", "B", "B", "B", "B", "Gd", "Gd", "Gd", "Gd", "Gd", "Gd", "Gd", "Gd", "Gd", "Gd", "Gd", "Gd", "B", "B", "B", "B", "B", "B", "B", "B", "B", "B", "B", "B", "B", "B", "B", "B", "B", "B", "B", "B", "B", "B", "B", "B", "Gd", "Gd", "Gd", "Gd", "Gd", "Gd", "Gd", "Gd", "Gd", "Gd", "Gd", "Gd"], "cartesian_positions_angstrom": [[-17.112, 4.562, -16.55], [-17.137, 2.636, -16.545], [-7.085, 4.571, -16.524], [-7.052, 2.664, -16.528], [-8.757, 5.487, -16.493], [-15.451, 1.656, -16.506], [-13.786, 2.595, -16.51], [-15.461, 5.48, -16.51], [-8.767, 1.671, -16.496], [-18.799, 5.544, -16.519], [-10.424, 2.62, -16.493], [-13.78, 4.519, -16.521], [-18.786, 1.72, -16.518], [-0.387, 4.612, -16.528], [-5.378, 1.746, -16.5], [-10.428, 4.519, -16.493], [-0.394, 2.686, -16.534], [-5.375, 5.555, -16.504], [-12.12, 1.645, -16.476], [-12.111, 5.463, -16.467], [-3.724, 4.607, -16.503], [-3.727, 2.699, -16.503], [-2.048, 1.753, -16.488], [-2.046, 5.563, -16.498], [-15.48, 3.55, -14.739], [-18.774, 3.645, -14.748], [-8.715, 3.549, -14.697], [-12.144, 3.529, -14.684], [-7.061, 0.792, -14.647], [-5.426, 3.685, -14.691], [-2.03, 3.682, -14.688], [-17.124, 0.754, -14.609], [-13.804, 0.705, -14.569], [-0.376, 0.823, -14.583], [-3.702, 0.815, -14.567], [-10.434, 0.735, -14.538], [-8.562, 5.262, -12.375], [-5.475, 2.037, -12.33], [-10.333, 3.162, -12.246], [-14.116, 2.927, -12.176], [-0.022, 4.229, -12.174], [-3.854, 4.047, -12.198], [-18.014, 2.694, -12.138], [-16.162, 4.489, -12.122], [-12.286, 4.721, -12.106], [-1.886, 2.454, -12.107], [-7.721, 3.03, -10.929], [-20.02, 5.552, -10.082], [-14.134, 1.596, -10.082], [-10.218, 1.657, -10.052], [-5.786, 1.116, -10.021], [-18.082, 1.422, -10.052], [-3.831, 5.35, -10.08], [-16.069, 0.049, -10.032], [-8.162, 0.176, -9.993], [-1.951, 1.274, -10.012], [-12.16, 0.154, -9.99], [-5.956, 2.768, -8.091], [-1.956, 2.755, -8.035], [-12.1, 4.335, -8.028], [-18.058, 2.822, -8.031], [-8.04, 4.257, -8.033], [-16.081, 4.293, -8.032], [-20.048, 4.228, -8.021], [-14.089, 2.888, -8.01], [-10.109, 2.922, -7.979], [-3.945, 4.163, -7.975], [-14.047, 1.419, -6.02], [-10.033, 1.419, -6.02], [-6.02, 1.419, -6.02], [-2.007, 1.419, -6.02], [-18.06, 1.419, -6.02], [-12.04, 0.0, -6.02], [-8.027, 0.0, -6.02], [-4.013, 0.0, -6.02], [0.0, 0.0, -6.02], [-16.053, 0.0, -6.02], [-12.04, 4.257, -4.013], [-8.027, 4.257, -4.013], [-4.013, 4.257, -4.013], [0.0, 4.257, -4.013], [-16.053, 4.257, -4.013], [-10.033, 2.838, -4.013], [-6.02, 2.838, -4.013], [-2.007, 2.838, -4.013], [-18.06, 2.838, -4.013], [-14.047, 2.838, -4.013], [-10.033, 1.419, -2.007], [-6.02, 1.419, -2.007], [-2.007, 1.419, -2.007], [-18.06, 1.419, -2.007], [-14.047, 1.419, -2.007], [-8.027, 0.0, -2.007], [-4.013, 0.0, -2.007], [0.0, 0.0, -2.007], [-16.053, 0.0, -2.007], [-12.04, 0.0, -2.007], [-8.027, 4.257, 0.0], [-4.013, 4.257, 0.0], [0.0, 4.257, 0.0], [-16.053, 4.257, 0.0], [-12.04, 4.257, 0.0], [-6.02, 2.838, 0.0], [-2.007, 2.838, 0.0], [-18.06, 2.838, 0.0], [-14.047, 2.838, 0.0], [-10.033, 2.838, 0.0], [-6.02, 1.419, 2.007], [-2.007, 1.419, 2.007], [-18.06, 1.419, 2.007], [-14.047, 1.419, 2.007], [-10.033, 1.419, 2.007], [-4.013, 0.0, 2.007], [0.0, 0.0, 2.007], [-16.053, 0.0, 2.007], [-12.04, 0.0, 2.007], [-8.027, 0.0, 2.007], [-4.013, 4.257, 4.013], [0.0, 4.257, 4.013], [-16.053, 4.257, 4.013], [-12.04, 4.257, 4.013], [-8.027, 4.257, 4.013], [-2.007, 2.838, 4.013], [-18.06, 2.838, 4.013], [-14.047, 2.838, 4.013], [-10.033, 2.838, 4.013], [-6.02, 2.838, 4.013], [-2.007, 1.419, 6.02], [-18.06, 1.419, 6.02], [-14.047, 1.419, 6.02], [-10.033, 1.419, 6.02], [-6.02, 1.419, 6.02], [0.0, 0.0, 6.02], [-16.053, 0.0, 6.02], [-12.04, 0.0, 6.02], [-8.027, 0.0, 6.02], [-4.013, 0.0, 6.02], [-15.971, 4.261, 8.0], [-12.041, 4.244, 8.009], [-8.11, 4.26, 8.0], [-4.078, 4.238, 8.026], [-20.001, 4.239, 8.027], [-10.07, 2.807, 8.02], [-2.006, 2.864, 8.017], [-14.012, 2.806, 8.021], [-17.948, 2.84, 8.036], [-6.132, 2.84, 8.035], [-2.006, 1.352, 9.932], [-4.17, 0.143, 9.973], [-19.908, 0.143, 9.976], [-13.967, 1.415, 10.042], [-10.116, 1.415, 10.04], [-12.042, 5.593, 10.044], [-8.209, 5.553, 10.063], [-17.744, 1.436, 10.053], [-15.873, 5.552, 10.065], [-6.336, 1.436, 10.052], [-4.003, 2.997, 11.145], [-0.011, 2.998, 11.146], [-10.182, 2.658, 12.134], [-13.904, 2.658, 12.136], [-12.044, 4.381, 12.173], [-15.773, 4.33, 12.189], [-8.314, 4.329, 12.185], [-6.59, 2.451, 12.373], [-17.493, 2.448, 12.377], [-4.138, 0.021, 12.456], [-19.938, 0.02, 12.46], [-2.006, 4.384, 12.616], [-2.009, 1.258, 14.596], [-12.046, 1.322, 14.547], [-8.647, 1.292, 14.591], [-15.441, 1.294, 14.596], [-13.761, 4.172, 14.672], [-10.329, 4.171, 14.67], [-17.147, 4.174, 14.75], [-5.319, 1.31, 14.779], [-6.942, 4.172, 14.746], [-18.767, 1.314, 14.785], [-3.74, 4.093, 14.859], [-0.281, 4.096, 14.864], [-13.717, 0.396, 16.494], [-12.046, 3.212, 16.483], [-10.375, 0.395, 16.492], [-13.723, 2.257, 16.47], [-10.366, 2.255, 16.466], [-12.045, 5.12, 16.481], [-15.407, 3.203, 16.537], [-8.682, 3.2, 16.532], [-15.409, 5.11, 16.533], [-8.68, 5.106, 16.526], [-2.01, 5.063, 16.646], [-17.058, 0.379, 16.588], [-7.029, 0.377, 16.581], [-3.649, 0.341, 16.616], [-3.647, 2.201, 16.62], [-17.056, 2.259, 16.583], [-0.37, 0.341, 16.62], [-2.01, 3.16, 16.646], [-0.371, 2.203, 16.624], [-7.033, 2.256, 16.575], [-5.355, 5.087, 16.642], [-18.732, 5.089, 16.646], [-5.382, 3.179, 16.666], [-18.705, 3.181, 16.674], [-17.042, 4.154, 18.582], [-15.372, 1.318, 18.55], [-0.335, 4.122, 18.62], [-18.729, 1.294, 18.604], [-3.688, 4.118, 18.614], [-2.007, 1.28, 18.619], [-7.046, 4.15, 18.574], [-5.358, 1.29, 18.591], [-10.382, 4.168, 18.514], [-8.719, 1.315, 18.538], [-13.707, 4.168, 18.517], [-12.046, 1.329, 18.508], [-15.366, 3.217, 20.525], [-13.704, 0.382, 20.498], [-18.716, 3.193, 20.558], [-17.04, 0.37, 20.529], [-2.01, 3.174, 20.571], [-0.332, 0.344, 20.55], [-5.371, 3.185, 20.547], [-3.689, 0.342, 20.54], [-8.722, 3.211, 20.512], [-7.05, 0.366, 20.512], [-12.046, 3.222, 20.499], [-10.384, 0.38, 20.49], [-15.372, 5.108, 20.527], [-13.707, 2.281, 20.499], [-18.727, 5.079, 20.564], [-17.051, 2.256, 20.53], [-2.011, 5.066, 20.576], [-0.339, 2.23, 20.557], [-5.362, 5.074, 20.551], [-3.686, 2.226, 20.549], [-8.716, 5.104, 20.516], [-7.038, 2.249, 20.516], [-12.045, 5.118, 20.501], [-10.38, 2.277, 20.491], [-17.043, 4.152, 22.49], [-15.369, 1.336, 22.48], [-0.341, 4.118, 22.511], [-18.724, 1.292, 22.505], [-3.687, 4.111, 22.5], [-2.015, 1.269, 22.51], [-7.045, 4.142, 22.467], [-5.37, 1.28, 22.484], [-10.384, 4.176, 22.461], [-8.717, 1.327, 22.46], [-13.699, 4.179, 22.472], [-12.041, 1.348, 22.467]]}}, {"contact_face": "(10-10)", "contact_strains_percent": [-1.1, -2.1], "area_angstrom2": 113.9, "formula": "B72Gd45Ge119", "electron_barrier_eV": 0.55, "hole_barrier_eV": 0.11, "interface_energy_J_per_m2": 0.42, "rough_electron_barriers_at_the_semiconductors_upper_and_lower_faces_from_the_field_in_its_middle_eV": [0.45, 0.64], "k_mesh": [4, 2, 1], "largest_force_eV_per_angstrom": 0.114, "relaxation_settled": true, "thickest_mixed_layer_angstrom": 0.0, "contact_atoms": 117, "contact_atoms_over_3.6_angstrom_from_the_semiconductors": 86, "structure_from_the_learned_potential": {"lattice_angstrom": [[-8.027, 5.676, 0.0], [-4.013, -11.351, 0.0], [1.335, 1.88, 37.279]], "species": ["Gd", "Gd", "Gd", "Gd", "Gd", "Gd", "Gd", "Gd", "Gd", "B", "B", "B", "B", "B", "B", "B", "B", "B", "B", "B", "B", "B", "B", "B", "B", "B", "B", "Gd", "Gd", "Gd", "Gd", "Gd", "Gd", "Gd", "Gd", "Gd", "Ge", "Ge", "Ge", "Ge", "Ge", "Ge", "Ge", "Ge", "Ge", "Ge", "Ge", "Ge", "Ge", "Ge", "Ge", "Ge", "Ge", "Ge", "Ge", "Ge", "Ge", "Ge", "Ge", "Ge", "Ge", "Ge", "Ge", "Ge", "Ge", "Ge", "Ge", "Ge", "Ge", "Ge", "Ge", "Ge", "Ge", "Ge", "Ge", "Ge", "Ge", "Ge", "Ge", "Ge", "Ge", "Ge", "Ge", "Ge", "Ge", "Ge", "Ge", "Ge", "Ge", "Ge", "Ge", "Ge", "Ge", "Ge", "Ge", "Ge", "Ge", "Ge", "Ge", "Ge", "Ge", "Ge", "Ge", "Ge", "Ge", "Ge", "Ge", "Ge", "Ge", "Ge", "Ge", "Ge", "Ge", "Ge", "Ge", "Ge", "Ge", "Ge", "Ge", "Ge", "Ge", "Ge", "Ge", "Ge", "Ge", "Ge", "Ge", "Ge", "Ge", "Ge", "Ge", "Ge", "Ge", "Ge", "Ge", "Ge", "Ge", "Ge", "Ge", "Ge", "Ge", "Ge", "Ge", "Ge", "Ge", "Ge", "Ge", "Ge", "Ge", "Ge", "Ge", "Ge", "Ge", "Ge", "Ge", "Gd", "Gd", "Gd", "Gd", "Gd", "Gd", "Gd", "Gd", "Gd", "B", "B", "B", "B", "B", "B", "B", "B", "B", "B", "B", "B", "B", "B", "B", "B", "B", "B", "Gd", "Gd", "Gd", "Gd", "Gd", "Gd", "Gd", "Gd", "Gd", "B", "B", "B", "B", "B", "B", "B", "B", "B", "B", "B", "B", "B", "B", "B", "B", "B", "B", "Gd", "Gd", "Gd", "Gd", "Gd", "Gd", "Gd", "Gd", "Gd", "B", "B", "B", "B", "B", "B", "B", "B", "B", "B", "B", "B", "B", "B", "B", "B", "B", "B"], "cartesian_positions_angstrom": [[-3.455, 0.093, -15.773], [-10.579, -4.33, -15.768], [-0.775, -1.801, -15.756], [-5.23, -8.115, -15.754], [-6.127, 1.989, -15.745], [-7.903, -6.229, -15.746], [-3.003, -4.956, -15.697], [-8.347, -1.17, -15.677], [-5.684, -3.07, -15.676], [-0.997, 0.717, -14.926], [-6.34, 4.5, -14.842], [-3.68, 2.608, -14.842], [-2.784, -7.51, -14.75], [-3.217, -2.401, -14.75], [-8.544, 1.399, -14.735], [-5.487, -5.642, -14.735], [-8.136, -3.732, -14.714], [-5.897, -0.511, -14.713], [-7.65, 5.422, -14.063], [-6.38, -9.661, -14.061], [-5.008, 3.558, -13.968], [-6.829, -4.694, -13.942], [-7.202, 0.457, -13.943], [-4.095, -6.592, -13.917], [-1.904, -3.32, -13.915], [-9.519, -2.809, -13.9], [-4.51, -1.427, -13.902], [-1.943, -0.504, -12.807], [-9.239, -5.348, -12.796], [-4.799, 1.106, -12.794], [-4.081, -9.439, -12.778], [-9.479, 0.014, -12.704], [-4.564, -4.262, -12.695], [-7.366, 3.128, -12.677], [-6.672, -7.37, -12.676], [-7.02, -2.122, -12.619], [-3.903, -6.936, -11.742], [-2.11, -2.988, -11.736], [-9.716, -2.605, -11.7], [-4.326, -1.638, -11.702], [-8.026, 5.482, -10.329], [-6.014, -9.741, -10.324], [-6.087, 1.654, -10.17], [-7.95, -5.914, -10.17], [-6.212, -4.116, -10.17], [-7.825, -0.144, -10.172], [-10.007, -4.404, -9.969], [-4.027, 0.149, -9.966], [-4.113, -5.505, -9.779], [-1.89, -4.423, -9.779], [-6.052, -8.597, -8.095], [-7.991, 4.344, -8.096], [-6.053, -2.867, -8.05], [-6.021, 2.848, -8.037], [-7.991, -1.388, -8.052], [-8.024, -7.105, -8.038], [-10.004, -2.835, -8.04], [-4.038, -1.421, -8.039], [-1.95, -2.766, -7.976], [-4.065, -7.165, -7.977], [-6.02, -4.257, -6.02], [-6.02, 1.419, -6.02], [-2.007, -4.257, -6.02], [-2.007, 1.419, -6.02], [-10.033, -4.257, -6.02], [-4.013, 0.0, -6.02], [-8.027, -5.676, -6.02], [0.0, 0.0, -6.02], [-4.013, -5.676, -6.02], [-8.027, 0.0, -6.02], [-4.013, -1.419, -4.013], [-8.027, -7.095, -4.013], [-8.027, 4.257, -4.013], [-4.013, -7.095, -4.013], [-8.027, -1.419, -4.013], [-6.02, -8.514, -4.013], [-6.02, -2.838, -4.013], [-10.033, -2.838, -4.013], [-2.007, -2.838, -4.013], [-6.02, 2.838, -4.013], [-2.007, 1.419, -2.007], [-6.02, -4.257, -2.007], [-10.033, -4.257, -2.007], [-2.007, -4.257, -2.007], [-6.02, 1.419, -2.007], [-4.013, -5.676, -2.007], [-4.013, 0.0, -2.007], [-8.027, 0.0, -2.007], [0.0, 0.0, -2.007], [-8.027, -5.676, -2.007], [-4.013, -7.095, 0.0], [-4.013, -1.419, 0.0], [-8.027, -1.419, 0.0], [-8.027, 4.257, 0.0], [-8.027, -7.095, 0.0], [-2.007, -2.838, 0.0], [-6.02, -8.514, 0.0], [-6.02, 2.838, 0.0], [-10.033, -2.838, 0.0], [-6.02, -2.838, 0.0], [-2.007, -4.257, 2.007], [-2.007, 1.419, 2.007], [-6.02, 1.419, 2.007], [-10.033, -4.257, 2.007], [-6.02, -4.257, 2.007], [0.0, 0.0, 2.007], [-4.013, -5.676, 2.007], [-8.027, -5.676, 2.007], [-8.027, 0.0, 2.007], [-4.013, 0.0, 2.007], [-8.027, 4.257, 4.013], [-4.013, -7.095, 4.013], [-8.027, -7.095, 4.013], [-8.027, -1.419, 4.013], [-4.013, -1.419, 4.013], [-10.033, -2.838, 4.013], [-2.007, -2.838, 4.013], [-6.02, -2.838, 4.013], [-6.02, 2.838, 4.013], [-6.02, -8.514, 4.013], [-10.033, -4.257, 6.02], [-2.007, -4.257, 6.02], [-6.02, -4.257, 6.02], [-6.02, 1.419, 6.02], [-2.007, 1.419, 6.02], [-8.027, 0.0, 6.02], [0.0, 0.0, 6.02], [-4.013, 0.0, 6.02], [-8.027, -5.676, 6.02], [-4.013, -5.676, 6.02], [-8.091, -1.476, 7.982], [-5.956, 2.892, 7.983], [-3.999, -7.138, 7.993], [-6.036, -8.475, 7.997], [-8.042, 4.236, 8.037], [-6.005, -2.82, 8.038], [-3.978, -1.38, 8.07], [-2.044, -2.879, 8.072], [-8.009, -6.995, 8.113], [-10.052, -2.941, 8.116], [-8.125, 0.158, 9.809], [-5.917, 1.259, 9.809], [-6.072, -4.372, 9.974], [-11.982, -5.568, 9.975], [-4.005, -5.838, 10.053], [-6.023, -9.78, 10.056], [-3.852, -0.167, 10.245], [-2.169, -4.096, 10.246], [-8.057, -5.874, 10.356], [-10.002, -4.063, 10.358], [-5.007, -7.812, 11.502], [-5.68, -2.59, 11.71], [-8.356, 3.997, 11.714], [-7.878, -1.262, 11.772], [-6.162, 2.671, 11.776], [-3.007, -2.131, 12.683], [-7.488, -8.252, 12.742], [-10.561, -1.69, 12.746], [-8.572, 1.402, 12.769], [-5.473, 0.003, 12.774], [-9.97, -6.166, 12.807], [-8.076, -3.77, 12.817], [-5.226, -5.284, 12.835], [-4.798, -10.336, 12.834], [-5.499, -2.802, 13.946], [-8.532, 4.208, 13.946], [-5.01, -7.809, 13.956], [-8.089, -0.925, 13.963], [-5.94, 2.333, 13.965], [-3.202, 0.424, 13.987], [-2.803, -4.693, 13.988], [-7.659, -5.946, 14.084], [-10.386, -3.998, 14.084], [-4.116, -3.735, 14.768], [-1.893, -0.539, 14.768], [-9.492, 0.029, 14.797], [-4.544, 1.374, 14.796], [-6.79, -1.841, 14.797], [-7.245, 3.245, 14.797], [-3.676, -8.758, 14.834], [-6.35, -6.868, 14.834], [-9.025, -4.974, 14.951], [-1.673, -3.083, 15.727], [-4.337, -1.185, 15.726], [-7.018, 0.705, 15.749], [-3.888, -6.235, 15.761], [-6.136, -9.385, 15.761], [-8.81, -7.489, 15.788], [-9.239, -2.454, 15.789], [-6.567, -4.344, 15.795], [-11.482, -5.599, 15.794], [-4.108, -3.703, 16.763], [-1.899, -0.566, 16.762], [-3.683, -8.748, 16.769], [-9.463, 0.063, 16.758], [-7.254, 3.222, 16.75], [-9.024, -4.973, 16.795], [-6.779, -1.816, 16.75], [-4.57, 1.344, 16.759], [-6.337, -6.872, 16.768], [-2.774, -4.649, 17.684], [-0.568, -1.513, 17.689], [-10.367, -4.022, 17.708], [-8.121, -0.864, 17.692], [-5.915, 2.274, 17.693], [-7.684, -5.922, 17.708], [-5.442, -2.755, 17.69], [-3.239, 0.38, 17.683], [-5.013, -7.808, 17.692], [-8.357, 1.652, 18.661], [-10.148, -6.554, 18.652], [-7.9, -3.386, 18.654], [-5.68, -0.241, 18.658], [-7.47, -8.444, 18.651], [-5.228, -5.282, 18.646], [-3.006, -2.132, 18.665], [-4.799, -10.338, 18.647], [-2.554, -7.17, 18.65], [-2.77, -4.649, 19.63], [-0.563, -1.51, 19.631], [-10.361, -4.027, 19.589], [-8.116, -0.861, 19.632], [-5.912, 2.273, 19.638], [-7.683, -5.918, 19.596], [-5.446, -2.756, 19.639], [-3.242, 0.381, 19.631], [-5.014, -7.804, 19.586], [-9.46, 0.079, 20.572], [-7.246, 3.24, 20.561], [-9.021, -4.973, 20.515], [-6.787, -1.811, 20.557], [-4.575, 1.33, 20.557], [-6.353, -6.858, 20.515], [-4.116, -3.721, 20.562], [-1.902, -0.558, 20.572], [-3.676, -8.753, 20.508]]}, "structure_relaxed_in_r2scan": {"lattice_angstrom": [[-8.027, 5.676, 0.0], [-4.013, -11.351, 0.0], [1.335, 1.879, 37.349]], "species": ["Gd", "Gd", "Gd", "Gd", "Gd", "Gd", "Gd", "Gd", "Gd", "B", "B", "B", "B", "B", "B", "B", "B", "B", "B", "B", "B", "B", "B", "B", "B", "B", "B", "Gd", "Gd", "Gd", "Gd", "Gd", "Gd", "Gd", "Gd", "Gd", "Ge", "Ge", "Ge", "Ge", "Ge", "Ge", "Ge", "Ge", "Ge", "Ge", "Ge", "Ge", "Ge", "Ge", "Ge", "Ge", "Ge", "Ge", "Ge", "Ge", "Ge", "Ge", "Ge", "Ge", "Ge", "Ge", "Ge", "Ge", "Ge", "Ge", "Ge", "Ge", "Ge", "Ge", "Ge", "Ge", "Ge", "Ge", "Ge", "Ge", "Ge", "Ge", "Ge", "Ge", "Ge", "Ge", "Ge", "Ge", "Ge", "Ge", "Ge", "Ge", "Ge", "Ge", "Ge", "Ge", "Ge", "Ge", "Ge", "Ge", "Ge", "Ge", "Ge", "Ge", "Ge", "Ge", "Ge", "Ge", "Ge", "Ge", "Ge", "Ge", "Ge", "Ge", "Ge", "Ge", "Ge", "Ge", "Ge", "Ge", "Ge", "Ge", "Ge", "Ge", "Ge", "Ge", "Ge", "Ge", "Ge", "Ge", "Ge", "Ge", "Ge", "Ge", "Ge", "Ge", "Ge", "Ge", "Ge", "Ge", "Ge", "Ge", "Ge", "Ge", "Ge", "Ge", "Ge", "Ge", "Ge", "Ge", "Ge", "Ge", "Ge", "Ge", "Ge", "Ge", "Ge", "Ge", "Ge", "Gd", "Gd", "Gd", "Gd", "Gd", "Gd", "Gd", "Gd", "Gd", "B", "B", "B", "B", "B", "B", "B", "B", "B", "B", "B", "B", "B", "B", "B", "B", "B", "B", "Gd", "Gd", "Gd", "Gd", "Gd", "Gd", "Gd", "Gd", "Gd", "B", "B", "B", "B", "B", "B", "B", "B", "B", "B", "B", "B", "B", "B", "B", "B", "B", "B", "Gd", "Gd", "Gd", "Gd", "Gd", "Gd", "Gd", "Gd", "Gd", "B", "B", "B", "B", "B", "B", "B", "B", "B", "B", "B", "B", "B", "B", "B", "B", "B", "B"], "cartesian_positions_angstrom": [[-3.466, 0.078, -15.802], [-10.569, -4.318, -15.798], [-0.782, -1.822, -15.789], [-5.221, -8.098, -15.792], [-6.133, 1.977, -15.786], [-7.896, -6.216, -15.784], [-3.004, -4.96, -15.741], [-8.348, -1.168, -15.706], [-5.683, -3.073, -15.708], [-0.998, 0.716, -14.998], [-6.34, 4.489, -14.917], [-3.674, 2.626, -14.916], [-2.786, -7.504, -14.756], [-3.219, -2.404, -14.755], [-8.564, 1.392, -14.768], [-5.466, -5.632, -14.775], [-8.136, -3.706, -14.749], [-5.895, -0.534, -14.75], [-7.64, 5.414, -14.119], [-6.392, -9.655, -14.122], [-5.012, 3.554, -14.02], [-6.834, -4.699, -13.959], [-7.197, 0.456, -13.957], [-4.095, -6.596, -13.93], [-1.915, -3.324, -13.926], [-9.511, -2.779, -13.908], [-4.524, -1.46, -13.91], [-1.919, -0.475, -12.799], [-9.218, -5.348, -12.794], [-4.812, 1.108, -12.79], [-4.099, -9.463, -12.773], [-9.449, 0.026, -12.682], [-4.586, -4.272, -12.678], [-7.323, 3.146, -12.697], [-6.714, -7.389, -12.695], [-7.019, -2.123, -12.651], [-3.88, -6.937, -11.741], [-2.129, -2.985, -11.734], [-9.749, -2.61, -11.688], [-4.291, -1.635, -11.688], [-8.041, 5.495, -10.305], [-6.012, -9.747, -10.304], [-6.112, 1.635, -10.143], [-7.933, -5.887, -10.142], [-6.207, -4.082, -10.137], [-7.838, -0.17, -10.137], [-9.998, -4.396, -9.931], [-4.048, 0.145, -9.928], [-4.131, -5.5, -9.776], [-1.892, -4.433, -9.776], [-6.058, -8.586, -8.082], [-7.988, 4.33, -8.084], [-6.036, -2.848, -8.022], [-6.017, 2.848, -8.025], [-8.011, -1.407, -8.023], [-8.028, -7.103, -8.025], [-10.019, -2.832, -8.017], [-4.028, -1.423, -8.016], [-1.956, -2.769, -7.977], [-4.065, -7.163, -7.977], [-6.02, -4.257, -6.02], [-6.02, 1.419, -6.02], [-2.007, -4.257, -6.02], [-2.007, 1.419, -6.02], [-10.033, -4.257, -6.02], [-4.013, 0.0, -6.02], [-8.027, -5.676, -6.02], [0.0, 0.0, -6.02], [-4.013, -5.676, -6.02], [-8.027, 0.0, -6.02], [-4.013, -1.419, -4.013], [-8.027, -7.095, -4.013], [-8.027, 4.257, -4.013], [-4.013, -7.095, -4.013], [-8.027, -1.419, -4.013], [-6.02, -8.514, -4.013], [-6.02, -2.838, -4.013], [-10.033, -2.838, -4.013], [-2.007, -2.838, -4.013], [-6.02, 2.838, -4.013], [-2.007, 1.419, -2.007], [-6.02, -4.257, -2.007], [-10.033, -4.257, -2.007], [-2.007, -4.257, -2.007], [-6.02, 1.419, -2.007], [-4.013, -5.676, -2.007], [-4.013, 0.0, -2.007], [-8.027, 0.0, -2.007], [0.0, 0.0, -2.007], [-8.027, -5.676, -2.007], [-4.013, -7.095, 0.0], [-4.013, -1.419, 0.0], [-8.027, -1.419, 0.0], [-8.027, 4.257, 0.0], [-8.027, -7.095, 0.0], [-2.007, -2.838, 0.0], [-6.02, -8.514, 0.0], [-6.02, 2.838, 0.0], [-10.033, -2.838, 0.0], [-6.02, -2.838, 0.0], [-2.007, -4.257, 2.007], [-2.007, 1.419, 2.007], [-6.02, 1.419, 2.007], [-10.033, -4.257, 2.007], [-6.02, -4.257, 2.007], [0.0, 0.0, 2.007], [-4.013, -5.676, 2.007], [-8.027, -5.676, 2.007], [-8.027, 0.0, 2.007], [-4.013, 0.0, 2.007], [-8.027, 4.257, 4.013], [-4.013, -7.095, 4.013], [-8.027, -7.095, 4.013], [-8.027, -1.419, 4.013], [-4.013, -1.419, 4.013], [-10.033, -2.838, 4.013], [-2.007, -2.838, 4.013], [-6.02, -2.838, 4.013], [-6.02, 2.838, 4.013], [-6.02, -8.514, 4.013], [-10.033, -4.257, 6.02], [-2.007, -4.257, 6.02], [-6.02, -4.257, 6.02], [-6.02, 1.419, 6.02], [-2.007, 1.419, 6.02], [-8.027, 0.0, 6.02], [0.0, 0.0, 6.02], [-4.013, 0.0, 6.02], [-8.027, -5.676, 6.02], [-4.013, -5.676, 6.02], [-8.088, -1.472, 7.981], [-5.955, 2.89, 7.98], [-4.004, -7.133, 7.979], [-6.027, -8.478, 7.98], [-8.03, 4.229, 8.015], [-6.014, -2.813, 8.015], [-3.986, -1.39, 8.044], [-2.033, -2.869, 8.046], [-8.001, -7.006, 8.103], [-10.056, -2.927, 8.105], [-8.135, 0.172, 9.797], [-5.902, 1.246, 9.795], [-6.076, -4.354, 9.944], [-11.978, -5.583, 9.945], [-4.019, -5.828, 10.038], [-6.008, -9.785, 10.04], [-3.84, -0.184, 10.215], [-2.173, -4.077, 10.218], [-8.055, -5.883, 10.349], [-10.0, -4.049, 10.352], [-5.014, -7.805, 11.42], [-5.708, -2.572, 11.68], [-8.327, 3.983, 11.68], [-7.84, -1.254, 11.751], [-6.197, 2.664, 11.754], [-3.005, -2.13, 12.692], [-7.483, -8.219, 12.719], [-10.566, -1.718, 12.721], [-8.595, 1.388, 12.742], [-5.441, 0.026, 12.736], [-9.967, -6.16, 12.797], [-8.081, -3.775, 12.81], [-5.233, -5.284, 12.798], [-4.791, -10.332, 12.799], [-5.513, -2.797, 13.936], [-8.528, 4.204, 13.933], [-5.012, -7.809, 13.973], [-8.086, -0.931, 13.957], [-5.953, 2.338, 13.957], [-3.206, 0.42, 13.992], [-2.81, -4.692, 13.99], [-7.658, -5.95, 14.12], [-10.394, -3.994, 14.118], [-4.122, -3.717, 14.778], [-1.89, -0.549, 14.776], [-9.48, 0.04, 14.81], [-4.558, 1.37, 14.814], [-6.795, -1.843, 14.781], [-7.245, 3.248, 14.781], [-3.675, -8.751, 14.856], [-6.349, -6.868, 14.857], [-9.024, -4.968, 15.0], [-1.675, -3.082, 15.736], [-4.338, -1.187, 15.738], [-7.019, 0.706, 15.768], [-3.894, -6.241, 15.758], [-6.133, -9.38, 15.756], [-8.815, -7.502, 15.808], [-9.239, -2.439, 15.808], [-6.558, -4.337, 15.808], [-11.49, -5.606, 15.804], [-4.115, -3.694, 16.77], [-1.894, -0.573, 16.764], [-3.689, -8.741, 16.782], [-9.454, 0.071, 16.759], [-7.264, 3.219, 16.774], [-9.03, -4.975, 16.807], [-6.778, -1.809, 16.775], [-4.585, 1.336, 16.764], [-6.334, -6.876, 16.781], [-2.773, -4.65, 17.683], [-0.567, -1.511, 17.697], [-10.365, -4.025, 17.716], [-8.12, -0.861, 17.701], [-5.917, 2.276, 17.711], [-7.685, -5.917, 17.717], [-5.45, -2.758, 17.709], [-3.236, 0.375, 17.682], [-5.012, -7.809, 17.708], [-8.359, 1.65, 18.682], [-10.149, -6.554, 18.681], [-7.904, -3.39, 18.683], [-5.682, -0.245, 18.676], [-7.465, -8.446, 18.673], [-5.232, -5.284, 18.672], [-3.002, -2.13, 18.688], [-4.796, -10.334, 18.669], [-2.555, -7.173, 18.673], [-2.773, -4.654, 19.648], [-0.569, -1.513, 19.66], [-10.366, -4.02, 19.618], [-8.12, -0.857, 19.662], [-5.915, 2.27, 19.671], [-7.686, -5.921, 19.618], [-5.446, -2.749, 19.67], [-3.236, 0.379, 19.65], [-5.016, -7.813, 19.618], [-9.456, 0.08, 20.584], [-7.262, 3.23, 20.596], [-9.02, -4.975, 20.547], [-6.797, -1.801, 20.593], [-4.57, 1.316, 20.583], [-6.359, -6.864, 20.551], [-4.101, -3.712, 20.588], [-1.904, -0.564, 20.585], [-3.671, -8.752, 20.541]]}}, {"contact_face": "(0001)", "contact_strains_percent": [0.9, -1.1], "area_angstrom2": 113.9, "formula": "B72Gd49Ge130", "electron_barrier_eV": 0.53, "hole_barrier_eV": 0.12, "interface_energy_J_per_m2": 0.43, "rough_electron_barriers_at_the_semiconductors_upper_and_lower_faces_from_the_field_in_its_middle_eV": [0.83, 0.23], "k_mesh": [4, 2, 1], "largest_force_eV_per_angstrom": 0.043, "relaxation_settled": true, "thickest_mixed_layer_angstrom": 1.3, "contact_atoms": 121, "contact_atoms_over_3.6_angstrom_from_the_semiconductors": 96, "structure_from_the_learned_potential": {"lattice_angstrom": [[-8.027, 5.676, 0.0], [-4.013, -11.351, 0.0], [3.077, 4.279, 40.655]], "species": ["B", "B", "B", "B", "B", "B", "B", "B", "B", "B", "B", "B", "B", "B", "B", "B", "B", "B", "B", "B", "B", "B", "B", "B", "Gd", "Gd", "Gd", "Gd", "Gd", "Gd", "Gd", "Gd", "Gd", "Gd", "Gd", "Gd", "Ge", "Ge", "Ge", "Ge", "Ge", "Ge", "Ge", "Ge", "Ge", "Ge", "Gd", "Ge", "Ge", "Ge", "Ge", "Ge", "Ge", "Ge", "Ge", "Ge", "Ge", "Ge", "Ge", "Ge", "Ge", "Ge", "Ge", "Ge", "Ge", "Ge", "Ge", "Ge", "Ge", "Ge", "Ge", "Ge", "Ge", "Ge", "Ge", "Ge", "Ge", "Ge", "Ge", "Ge", "Ge", "Ge", "Ge", "Ge", "Ge", "Ge", "Ge", "Ge", "Ge", "Ge", "Ge", "Ge", "Ge", "Ge", "Ge", "Ge", "Ge", "Ge", "Ge", "Ge", "Ge", "Ge", "Ge", "Ge", "Ge", "Ge", "Ge", "Ge", "Ge", "Ge", "Ge", "Ge", "Ge", "Ge", "Ge", "Ge", "Ge", "Ge", "Ge", "Ge", "Ge", "Ge", "Ge", "Ge", "Ge", "Ge", "Ge", "Ge", "Ge", "Ge", "Ge", "Ge", "Ge", "Ge", "Ge", "Ge", "Ge", "Ge", "Ge", "Ge", "Ge", "Ge", "Ge", "Ge", "Ge", "Ge", "Ge", "Ge", "Ge", "Ge", "Ge", "Ge", "Ge", "Ge", "Ge", "Ge", "Ge", "Ge", "Ge", "Ge", "Ge", "Ge", "Ge", "Ge", "Ge", "Ge", "Ge", "Gd", "Gd", "Gd", "Gd", "Gd", "Gd", "Gd", "Gd", "Gd", "Gd", "Gd", "Gd", "B", "B", "B", "B", "B", "B", "B", "B", "B", "B", "B", "B", "B", "B", "B", "B", "B", "B", "B", "B", "B", "B", "B", "B", "Gd", "Gd", "Gd", "Gd", "Gd", "Gd", "Gd", "Gd", "Gd", "Gd", "Gd", "Gd", "B", "B", "B", "B", "B", "B", "B", "B", "B", "B", "B", "B", "B", "B", "B", "B", "B", "B", "B", "B", "B", "B", "B", "B", "Gd", "Gd", "Gd", "Gd", "Gd", "Gd", "Gd", "Gd", "Gd", "Gd", "Gd", "Gd"], "cartesian_positions_angstrom": [[-9.031, -6.354, -16.496], [-3.798, -1.764, -16.488], [-9.14, 1.987, -16.483], [-2.677, -0.179, -16.483], [-5.381, 1.691, -16.482], [-8.699, -3.033, -16.481], [-3.002, -3.502, -16.481], [-9.827, -4.626, -16.48], [-0.748, -0.361, -16.482], [-6.153, 3.405, -16.479], [-7.119, -6.527, -16.476], [-6.773, -3.219, -16.479], [-3.443, 1.513, -16.474], [-7.994, 3.587, -16.473], [-8.357, 0.27, -16.467], [-5.662, -1.618, -16.472], [-6.328, -8.241, -16.462], [-9.481, -1.32, -16.461], [-6.482, 0.116, -16.466], [-5.994, -4.923, -16.458], [-3.368, -6.815, -16.444], [-3.667, -10.145, -16.443], [-4.144, -5.101, -16.438], [-4.48, -8.395, -16.433], [-1.873, -1.904, -14.707], [-8.249, -8.108, -14.689], [-7.947, -4.794, -14.684], [-7.54, -1.542, -14.644], [-2.229, -5.235, -14.621], [-4.617, 0.032, -14.612], [-10.615, -2.844, -14.612], [-5.554, -10.06, -14.594], [-10.841, -6.223, -14.578], [-7.327, 1.829, -14.559], [-4.797, -3.286, -14.555], [-5.326, -6.648, -14.473], [-6.425, -4.123, -12.419], [-5.472, 2.335, -12.306], [-0.611, -1.055, -12.28], [-3.355, -1.146, -12.28], [-6.77, -8.73, -12.258], [-8.875, -3.301, -12.25], [-3.37, -6.751, -12.245], [-8.862, -0.725, -12.246], [-8.123, -6.572, -12.228], [-1.998, -3.339, -12.221], [-6.158, -1.6, -11.138], [-4.034, -11.224, -10.206], [-9.923, -4.207, -10.143], [-5.95, 1.443, -10.091], [-6.044, -9.748, -10.099], [-3.913, -5.781, -10.052], [-6.014, -4.511, -10.002], [-3.866, -0.019, -10.014], [-8.144, 0.167, -9.98], [-2.1, -4.126, -9.924], [-8.095, -5.803, -9.909], [-6.018, -2.861, -8.082], [-8.013, 4.369, -8.122], [-10.031, -2.873, -8.063], [-8.043, -1.418, -8.055], [-6.059, 2.828, -8.042], [-4.008, -1.423, -8.004], [-6.008, -8.497, -8.0], [-3.984, -7.119, -8.01], [-1.976, -2.741, -7.958], [-8.049, -7.181, -7.949], [-6.02, -4.257, -6.02], [-6.02, 1.419, -6.02], [-2.007, -4.257, -6.02], [-2.007, 1.419, -6.02], [-10.033, -4.257, -6.02], [-4.013, 0.0, -6.02], [-8.027, -5.676, -6.02], [0.0, 0.0, -6.02], [-4.013, -5.676, -6.02], [-8.027, 0.0, -6.02], [-4.013, -1.419, -4.013], [-8.027, -7.095, -4.013], [-8.027, 4.257, -4.013], [-4.013, -7.095, -4.013], [-8.027, -1.419, -4.013], [-6.02, -8.514, -4.013], [-6.02, -2.838, -4.013], [-10.033, -2.838, -4.013], [-2.007, -2.838, -4.013], [-6.02, 2.838, -4.013], [-2.007, 1.419, -2.007], [-6.02, -4.257, -2.007], [-10.033, -4.257, -2.007], [-2.007, -4.257, -2.007], [-6.02, 1.419, -2.007], [-4.013, -5.676, -2.007], [-4.013, 0.0, -2.007], [-8.027, 0.0, -2.007], [0.0, 0.0, -2.007], [-8.027, -5.676, -2.007], [-4.013, -7.095, 0.0], [-4.013, -1.419, 0.0], [-8.027, -1.419, 0.0], [-8.027, 4.257, 0.0], [-8.027, -7.095, 0.0], [-2.007, -2.838, 0.0], [-6.02, -8.514, 0.0], [-6.02, 2.838, 0.0], [-10.033, -2.838, 0.0], [-6.02, -2.838, 0.0], [-2.007, -4.257, 2.007], [-2.007, 1.419, 2.007], [-6.02, 1.419, 2.007], [-10.033, -4.257, 2.007], [-6.02, -4.257, 2.007], [0.0, 0.0, 2.007], [-4.013, -5.676, 2.007], [-8.027, -5.676, 2.007], [-8.027, 0.0, 2.007], [-4.013, 0.0, 2.007], [-8.027, 4.257, 4.013], [-4.013, -7.095, 4.013], [-8.027, -7.095, 4.013], [-8.027, -1.419, 4.013], [-4.013, -1.419, 4.013], [-10.033, -2.838, 4.013], [-2.007, -2.838, 4.013], [-6.02, -2.838, 4.013], [-6.02, 2.838, 4.013], [-6.02, -8.514, 4.013], [-10.033, -4.257, 6.02], [-2.007, -4.257, 6.02], [-6.02, -4.257, 6.02], [-6.02, 1.419, 6.02], [-2.007, 1.419, 6.02], [-8.027, 0.0, 6.02], [0.0, 0.0, 6.02], [-4.013, 0.0, 6.02], [-8.027, -5.676, 6.02], [-4.013, -5.676, 6.02], [-8.019, -1.471, 7.986], [-2.016, -2.786, 7.985], [-4.052, -7.125, 8.022], [-5.985, 2.866, 8.023], [-4.031, -1.394, 8.042], [-6.007, -2.865, 8.043], [-8.008, -7.058, 8.056], [-8.006, 4.288, 8.063], [-6.044, -8.545, 8.051], [-10.056, -2.869, 8.062], [-2.052, -4.351, 9.844], [-7.986, 0.086, 9.852], [-4.072, -5.72, 10.034], [-5.968, 1.46, 10.036], [-2.013, 1.403, 10.092], [-8.026, -5.66, 10.106], [-3.992, -0.076, 10.129], [-6.043, -4.182, 10.131], [-8.042, 5.634, 10.15], [-10.024, -4.212, 10.15], [-2.054, -3.389, 12.016], [-7.976, -0.886, 12.023], [-8.315, 4.127, 12.135], [-9.748, -2.711, 12.138], [-3.801, -1.551, 12.15], [-6.214, -2.714, 12.158], [-8.053, -6.993, 12.17], [-4.016, -6.945, 12.177], [-6.006, -8.644, 12.171], [-6.034, 2.681, 12.181], [-2.456, -5.712, 14.473], [-7.557, 1.396, 14.482], [-1.838, 0.827, 14.549], [-8.18, -5.14, 14.558], [-5.096, -3.841, 14.572], [-4.922, -0.475, 14.581], [-7.87, -1.984, 14.603], [-2.146, -2.331, 14.606], [-4.447, 2.812, 14.607], [-5.565, -7.13, 14.618], [-7.09, 4.692, 14.644], [-10.951, -3.337, 14.648], [-9.406, 1.535, 16.4], [-8.634, -0.174, 16.399], [-3.252, -3.976, 16.406], [-6.762, -0.339, 16.409], [-4.371, -5.557, 16.412], [-5.64, 1.244, 16.414], [-4.071, -2.235, 16.414], [-5.944, -2.082, 16.415], [-6.284, -5.366, 16.421], [-3.728, 1.054, 16.421], [-8.268, 3.126, 16.418], [-9.772, -1.765, 16.418], [-3.61, -7.255, 16.427], [-6.401, 2.941, 16.43], [-2.962, -0.65, 16.433], [-7.05, -3.663, 16.433], [-10.062, -5.067, 16.443], [-3.965, -10.6, 16.444], [-9.256, -6.787, 16.443], [-4.772, -8.883, 16.444], [-6.614, -8.717, 16.446], [-7.415, -6.951, 16.446], [-1.033, -0.822, 16.447], [-8.981, -3.492, 16.447], [-4.844, -0.502, 18.372], [-7.516, 1.39, 18.37], [-7.851, -1.914, 18.368], [-8.179, -5.225, 18.384], [-4.507, 2.808, 18.381], [-2.161, -2.397, 18.369], [-2.497, -5.7, 18.368], [-10.862, -3.336, 18.382], [-7.178, 4.7, 18.383], [-5.168, -3.809, 18.373], [-5.507, -7.12, 18.379], [-1.835, 0.913, 18.385], [-4.059, -2.241, 20.302], [-6.736, -0.348, 20.304], [-7.068, -3.657, 20.303], [-7.406, -6.973, 20.308], [-3.728, 1.067, 20.305], [-9.411, 1.543, 20.306], [-9.746, -1.766, 20.302], [-10.082, -5.08, 20.305], [-6.403, 2.959, 20.308], [-4.392, -5.552, 20.303], [-4.731, -8.863, 20.307], [-1.051, -0.826, 20.309], [-2.938, -0.655, 20.306], [-5.616, 1.24, 20.306], [-5.947, -2.071, 20.301], [-6.279, -5.378, 20.302], [-6.616, -8.691, 20.309], [-8.288, 3.132, 20.306], [-8.622, -0.177, 20.305], [-8.956, -3.486, 20.304], [-9.292, -6.8, 20.308], [-3.27, -3.96, 20.304], [-3.605, -7.269, 20.305], [-3.939, -10.584, 20.305], [-4.836, -0.5, 22.237], [-7.52, 1.396, 22.248], [-7.848, -1.914, 22.233], [-8.185, -5.23, 22.235], [-4.506, 2.811, 22.243], [-2.159, -2.391, 22.248], [-2.492, -5.696, 22.243], [-10.855, -3.334, 22.236], [-7.185, 4.703, 22.246], [-5.171, -3.81, 22.238], [-5.508, -7.115, 22.237], [-1.826, 0.921, 22.242]]}, "structure_relaxed_in_r2scan": {"lattice_angstrom": [[-8.027, 5.676, 0.0], [-4.013, -11.351, 0.0], [3.066, 4.277, 40.854]], "species": ["B", "B", "B", "B", "B", "B", "B", "B", "B", "B", "B", "B", "B", "B", "B", "B", "B", "B", "B", "B", "B", "B", "B", "B", "Gd", "Gd", "Gd", "Gd", "Gd", "Gd", "Gd", "Gd", "Gd", "Gd", "Gd", "Gd", "Ge", "Ge", "Ge", "Ge", "Ge", "Ge", "Ge", "Ge", "Ge", "Ge", "Gd", "Ge", "Ge", "Ge", "Ge", "Ge", "Ge", "Ge", "Ge", "Ge", "Ge", "Ge", "Ge", "Ge", "Ge", "Ge", "Ge", "Ge", "Ge", "Ge", "Ge", "Ge", "Ge", "Ge", "Ge", "Ge", "Ge", "Ge", "Ge", "Ge", "Ge", "Ge", "Ge", "Ge", "Ge", "Ge", "Ge", "Ge", "Ge", "Ge", "Ge", "Ge", "Ge", "Ge", "Ge", "Ge", "Ge", "Ge", "Ge", "Ge", "Ge", "Ge", "Ge", "Ge", "Ge", "Ge", "Ge", "Ge", "Ge", "Ge", "Ge", "Ge", "Ge", "Ge", "Ge", "Ge", "Ge", "Ge", "Ge", "Ge", "Ge", "Ge", "Ge", "Ge", "Ge", "Ge", "Ge", "Ge", "Ge", "Ge", "Ge", "Ge", "Ge", "Ge", "Ge", "Ge", "Ge", "Ge", "Ge", "Ge", "Ge", "Ge", "Ge", "Ge", "Ge", "Ge", "Ge", "Ge", "Ge", "Ge", "Ge", "Ge", "Ge", "Ge", "Ge", "Ge", "Ge", "Ge", "Ge", "Ge", "Ge", "Ge", "Ge", "Ge", "Ge", "Ge", "Ge", "Ge", "Ge", "Ge", "Ge", "Gd", "Gd", "Gd", "Gd", "Gd", "Gd", "Gd", "Gd", "Gd", "Gd", "Gd", "Gd", "B", "B", "B", "B", "B", "B", "B", "B", "B", "B", "B", "B", "B", "B", "B", "B", "B", "B", "B", "B", "B", "B", "B", "B", "Gd", "Gd", "Gd", "Gd", "Gd", "Gd", "Gd", "Gd", "Gd", "Gd", "Gd", "Gd", "B", "B", "B", "B", "B", "B", "B", "B", "B", "B", "B", "B", "B", "B", "B", "B", "B", "B", "B", "B", "B", "B", "B", "B", "Gd", "Gd", "Gd", "Gd", "Gd", "Gd", "Gd", "Gd", "Gd", "Gd", "Gd", "Gd"], "cartesian_positions_angstrom": [[-9.025, -6.342, -16.545], [-3.78, -1.776, -16.529], [-9.13, 1.977, -16.534], [-2.658, -0.19, -16.537], [-5.367, 1.699, -16.526], [-8.692, -3.028, -16.512], [-2.997, -3.504, -16.536], [-9.822, -4.627, -16.516], [-0.738, -0.363, -16.532], [-6.146, 3.414, -16.533], [-7.109, -6.518, -16.532], [-6.761, -3.218, -16.512], [-3.438, 1.525, -16.536], [-7.98, 3.589, -16.533], [-8.347, 0.27, -16.512], [-5.644, -1.616, -16.497], [-6.329, -8.238, -16.528], [-9.473, -1.324, -16.501], [-6.471, 0.116, -16.498], [-5.986, -4.925, -16.504], [-3.363, -6.816, -16.482], [-3.661, -10.146, -16.489], [-4.144, -5.099, -16.495], [-4.482, -8.402, -16.472], [-1.841, -1.92, -14.746], [-8.252, -8.092, -14.735], [-7.934, -4.787, -14.713], [-7.537, -1.522, -14.671], [-2.226, -5.24, -14.668], [-4.564, 0.025, -14.67], [-10.61, -2.864, -14.639], [-5.566, -10.048, -14.653], [-10.857, -6.213, -14.619], [-7.291, 1.834, -14.607], [-4.8, -3.298, -14.577], [-5.293, -6.668, -14.532], [-6.46, -4.112, -12.352], [-5.44, 2.309, -12.307], [-0.673, -1.103, -12.261], [-3.468, -1.224, -12.244], [-6.761, -8.716, -12.24], [-8.882, -3.273, -12.197], [-3.407, -6.522, -12.246], [-8.888, -0.736, -12.19], [-8.022, -6.527, -12.224], [-2.119, -3.366, -12.202], [-6.198, -1.58, -11.027], [-4.055, -11.26, -10.196], [-9.946, -4.237, -10.135], [-5.942, 1.446, -10.095], [-6.039, -9.757, -10.094], [-3.923, -5.748, -9.991], [-6.033, -4.521, -9.944], [-3.859, -0.015, -9.99], [-8.168, 0.203, -9.936], [-2.123, -4.1, -9.888], [-8.103, -5.812, -9.884], [-6.028, -2.851, -8.066], [-8.01, 4.364, -8.102], [-10.038, -2.884, -8.067], [-8.059, -1.412, -8.045], [-6.063, 2.818, -8.03], [-4.013, -1.422, -7.997], [-6.011, -8.501, -7.999], [-3.987, -7.128, -7.994], [-1.976, -2.726, -7.934], [-8.056, -7.192, -7.931], [-6.02, -4.257, -6.02], [-6.02, 1.419, -6.02], [-2.007, -4.257, -6.02], [-2.007, 1.419, -6.02], [-10.033, -4.257, -6.02], [-4.013, 0.0, -6.02], [-8.027, -5.676, -6.02], [0.0, 0.0, -6.02], [-4.013, -5.676, -6.02], [-8.027, 0.0, -6.02], [-4.013, -1.419, -4.013], [-8.027, -7.095, -4.013], [-8.027, 4.257, -4.013], [-4.013, -7.095, -4.013], [-8.027, -1.419, -4.013], [-6.02, -8.514, -4.013], [-6.02, -2.838, -4.013], [-10.033, -2.838, -4.013], [-2.007, -2.838, -4.013], [-6.02, 2.838, -4.013], [-2.007, 1.419, -2.007], [-6.02, -4.257, -2.007], [-10.033, -4.257, -2.007], [-2.007, -4.257, -2.007], [-6.02, 1.419, -2.007], [-4.013, -5.676, -2.007], [-4.013, 0.0, -2.007], [-8.027, 0.0, -2.007], [0.0, 0.0, -2.007], [-8.027, -5.676, -2.007], [-4.013, -7.095, 0.0], [-4.013, -1.419, 0.0], [-8.027, -1.419, 0.0], [-8.027, 4.257, 0.0], [-8.027, -7.095, 0.0], [-2.007, -2.838, 0.0], [-6.02, -8.514, 0.0], [-6.02, 2.838, 0.0], [-10.033, -2.838, 0.0], [-6.02, -2.838, 0.0], [-2.007, -4.257, 2.007], [-2.007, 1.419, 2.007], [-6.02, 1.419, 2.007], [-10.033, -4.257, 2.007], [-6.02, -4.257, 2.007], [0.0, 0.0, 2.007], [-4.013, -5.676, 2.007], [-8.027, -5.676, 2.007], [-8.027, 0.0, 2.007], [-4.013, 0.0, 2.007], [-8.027, 4.257, 4.013], [-4.013, -7.095, 4.013], [-8.027, -7.095, 4.013], [-8.027, -1.419, 4.013], [-4.013, -1.419, 4.013], [-10.033, -2.838, 4.013], [-2.007, -2.838, 4.013], [-6.02, -2.838, 4.013], [-6.02, 2.838, 4.013], [-6.02, -8.514, 4.013], [-10.033, -4.257, 6.02], [-2.007, -4.257, 6.02], [-6.02, -4.257, 6.02], [-6.02, 1.419, 6.02], [-2.007, 1.419, 6.02], [-8.027, 0.0, 6.02], [0.0, 0.0, 6.02], [-4.013, 0.0, 6.02], [-8.027, -5.676, 6.02], [-4.013, -5.676, 6.02], [-8.009, -1.482, 7.97], [-2.019, -2.778, 7.971], [-4.046, -7.119, 8.015], [-5.982, 2.861, 8.016], [-4.034, -1.393, 8.03], [-5.996, -2.868, 8.032], [-8.007, -7.073, 8.031], [-8.001, 4.275, 8.04], [-6.036, -8.533, 8.029], [-10.054, -2.859, 8.042], [-2.034, -4.345, 9.812], [-7.99, 0.08, 9.816], [-4.043, -5.721, 10.026], [-5.984, 1.459, 10.027], [-2.013, 1.406, 10.05], [-8.01, -5.668, 10.059], [-3.998, -0.056, 10.099], [-6.024, -4.203, 10.104], [-8.043, 5.656, 10.086], [-10.008, -4.239, 10.091], [-2.014, -3.341, 11.966], [-8.001, -0.924, 11.974], [-8.295, 4.186, 12.073], [-9.752, -2.766, 12.079], [-3.813, -1.555, 12.092], [-6.19, -2.699, 12.099], [-8.016, -7.007, 12.119], [-3.956, -7.041, 12.117], [-6.017, -8.623, 12.117], [-6.076, 2.78, 12.118], [-2.466, -5.693, 14.478], [-7.544, 1.388, 14.482], [-1.83, 0.84, 14.55], [-8.183, -5.147, 14.558], [-5.114, -3.818, 14.578], [-4.9, -0.493, 14.582], [-7.866, -1.974, 14.606], [-2.15, -2.333, 14.61], [-4.458, 2.8, 14.59], [-5.555, -7.108, 14.596], [-7.106, 4.709, 14.632], [-10.934, -3.338, 14.634], [-9.401, 1.538, 16.416], [-8.637, -0.17, 16.418], [-3.246, -3.971, 16.412], [-6.766, -0.337, 16.416], [-4.373, -5.554, 16.413], [-5.639, 1.248, 16.41], [-4.068, -2.233, 16.421], [-5.946, -2.074, 16.421], [-6.286, -5.365, 16.425], [-3.725, 1.06, 16.424], [-8.265, 3.127, 16.424], [-9.774, -1.758, 16.424], [-3.61, -7.253, 16.427], [-6.402, 2.946, 16.425], [-2.954, -0.644, 16.438], [-7.059, -3.661, 16.439], [-10.066, -5.066, 16.439], [-3.963, -10.593, 16.439], [-9.253, -6.787, 16.437], [-4.775, -8.875, 16.437], [-6.615, -8.705, 16.448], [-7.412, -6.958, 16.449], [-1.034, -0.823, 16.445], [-8.979, -3.482, 16.447], [-4.846, -0.496, 18.422], [-7.512, 1.39, 18.426], [-7.849, -1.908, 18.432], [-8.181, -5.224, 18.44], [-4.509, 2.809, 18.435], [-2.161, -2.398, 18.43], [-2.499, -5.697, 18.425], [-10.863, -3.334, 18.43], [-7.176, 4.699, 18.431], [-5.166, -3.81, 18.42], [-5.503, -7.117, 18.432], [-1.833, 0.914, 18.441], [-4.062, -2.238, 20.385], [-6.738, -0.344, 20.388], [-7.068, -3.658, 20.382], [-7.41, -6.976, 20.391], [-3.733, 1.068, 20.388], [-9.412, 1.544, 20.392], [-9.752, -1.767, 20.381], [-10.088, -5.083, 20.384], [-6.408, 2.958, 20.4], [-4.397, -5.552, 20.392], [-4.734, -8.864, 20.388], [-1.054, -0.83, 20.388], [-2.941, -0.652, 20.385], [-5.617, 1.244, 20.397], [-5.944, -2.065, 20.38], [-6.277, -5.373, 20.38], [-6.618, -8.688, 20.392], [-8.289, 3.133, 20.386], [-8.623, -0.171, 20.391], [-8.959, -3.482, 20.384], [-9.294, -6.798, 20.389], [-3.27, -3.957, 20.384], [-3.606, -7.266, 20.392], [-3.938, -10.582, 20.388], [-4.837, -0.496, 22.346], [-7.522, 1.395, 22.359], [-7.847, -1.915, 22.335], [-8.182, -5.233, 22.34], [-4.504, 2.808, 22.352], [-2.162, -2.394, 22.35], [-2.492, -5.697, 22.345], [-10.856, -3.339, 22.336], [-7.189, 4.702, 22.354], [-5.17, -3.804, 22.337], [-5.51, -7.117, 22.34], [-1.828, 0.918, 22.345]]}}, {"contact_face": "(0001)", "contact_strains_percent": [-1.1, -3.1], "area_angstrom2": 91.1, "formula": "B60Gd40Ge104", "electron_barrier_eV": 0.74, "hole_barrier_eV": -0.09, "interface_energy_J_per_m2": 0.37, "k_mesh": [6, 2, 1], "largest_force_eV_per_angstrom": 0.075, "relaxation_settled": true, "thickest_mixed_layer_angstrom": 0.0, "contact_atoms": 100, "contact_atoms_over_3.6_angstrom_from_the_semiconductors": 80, "structure_from_the_learned_potential": {"lattice_angstrom": [[0.0, 5.676, 0.0], [-16.053, 0.0, 0.0], [-6.98, -0.018, 40.721]], "species": ["B", "B", "B", "B", "B", "B", "B", "B", "B", "B", "B", "B", "B", "B", "B", "B", "B", "B", "B", "B", "Gd", "Gd", "Gd", "Gd", "Gd", "Gd", "Gd", "Gd", "Gd", "Gd", "Ge", "Ge", "Ge", "Ge", "Ge", "Ge", "Ge", "Ge", "Ge", "Ge", "Ge", "Ge", "Ge", "Ge", "Ge", "Ge", "Ge", "Ge", "Ge", "Ge", "Ge", "Ge", "Ge", "Ge", "Ge", "Ge", "Ge", "Ge", "Ge", "Ge", "Ge", "Ge", "Ge", "Ge", "Ge", "Ge", "Ge", "Ge", "Ge", "Ge", "Ge", "Ge", "Ge", "Ge", "Ge", "Ge", "Ge", "Ge", "Ge", "Ge", "Ge", "Ge", "Ge", "Ge", "Ge", "Ge", "Ge", "Ge", "Ge", "Ge", "Ge", "Ge", "Ge", "Ge", "Ge", "Ge", "Ge", "Ge", "Ge", "Ge", "Ge", "Ge", "Ge", "Ge", "Ge", "Ge", "Ge", "Ge", "Ge", "Ge", "Ge", "Ge", "Ge", "Ge", "Ge", "Ge", "Ge", "Ge", "Ge", "Ge", "Ge", "Ge", "Ge", "Ge", "Ge", "Ge", "Ge", "Ge", "Ge", "Ge", "Ge", "Ge", "Ge", "Ge", "Gd", "Gd", "Gd", "Gd", "Gd", "Gd", "Gd", "Gd", "Gd", "Gd", "B", "B", "B", "B", "B", "B", "B", "B", "B", "B", "B", "B", "B", "B", "B", "B", "B", "B", "B", "B", "Gd", "Gd", "Gd", "Gd", "Gd", "Gd", "Gd", "Gd", "Gd", "Gd", "B", "B", "B", "B", "B", "B", "B", "B", "B", "B", "B", "B", "B", "B", "B", "B", "B", "B", "B", "B", "Gd", "Gd", "Gd", "Gd", "Gd", "Gd", "Gd", "Gd", "Gd", "Gd"], "cartesian_positions_angstrom": [[-5.109, 4.517, -16.47], [-5.125, 2.582, -16.469], [-14.75, 2.565, -16.469], [-14.762, 4.499, -16.47], [-11.53, 2.623, -16.462], [-11.539, 4.554, -16.461], [-13.142, 5.468, -16.46], [-13.146, 1.658, -16.457], [-8.332, 4.563, -16.452], [-8.339, 2.633, -16.45], [-6.732, 5.486, -16.451], [-6.728, 1.677, -16.448], [-1.908, 2.545, -16.452], [-1.905, 4.475, -16.448], [-3.51, 5.422, -16.444], [-3.506, 1.616, -16.444], [-0.308, 5.409, -16.441], [-9.934, 1.707, -16.434], [-0.307, 1.609, -16.438], [-9.934, 5.503, -16.431], [-13.15, 3.57, -14.689], [-6.715, 3.6, -14.671], [-3.524, 3.488, -14.647], [-0.292, 3.47, -14.62], [-9.94, 3.648, -14.594], [-5.119, 0.706, -14.55], [-14.746, 0.678, -14.546], [-11.543, 0.779, -14.521], [-8.331, 0.795, -14.495], [-1.906, 0.636, -14.487], [-1.992, 2.902, -12.202], [-8.062, 4.237, -12.194], [-11.983, 4.307, -12.186], [-14.093, 2.706, -12.161], [-5.973, 2.632, -12.14], [-4.058, 4.537, -12.119], [-16.014, 4.584, -12.101], [-10.041, 2.502, -12.076], [-2.005, 1.525, -10.116], [-8.02, 5.585, -10.101], [-12.044, 5.612, -10.084], [-14.032, 1.44, -10.059], [-6.032, 1.404, -10.038], [-4.0, 0.052, -10.013], [-0.006, 0.074, -9.994], [-10.028, 1.33, -9.982], [-2.006, 2.846, -8.04], [-14.041, 2.838, -8.036], [-6.021, 2.833, -8.035], [-10.03, 2.823, -8.029], [-12.041, 4.25, -8.037], [-8.021, 4.247, -8.038], [-4.007, 4.266, -8.034], [-0.001, 4.269, -8.031], [-14.047, 1.419, -6.02], [-10.033, 1.419, -6.02], [-6.02, 1.419, -6.02], [-2.007, 1.419, -6.02], [-12.04, 0.0, -6.02], [-8.027, 0.0, -6.02], [-4.013, 0.0, -6.02], [0.0, 0.0, -6.02], [-12.04, 4.257, -4.013], [-8.027, 4.257, -4.013], [-4.013, 4.257, -4.013], [0.0, 4.257, -4.013], [-10.033, 2.838, -4.013], [-6.02, 2.838, -4.013], [-2.007, 2.838, -4.013], [-14.047, 2.838, -4.013], [-10.033, 1.419, -2.007], [-6.02, 1.419, -2.007], [-2.007, 1.419, -2.007], [-14.047, 1.419, -2.007], [-8.027, 0.0, -2.007], [-4.013, 0.0, -2.007], [0.0, 0.0, -2.007], [-12.04, 0.0, -2.007], [-8.027, 4.257, 0.0], [-4.013, 4.257, 0.0], [0.0, 4.257, 0.0], [-12.04, 4.257, 0.0], [-6.02, 2.838, 0.0], [-2.007, 2.838, 0.0], [-14.047, 2.838, 0.0], [-10.033, 2.838, 0.0], [-6.02, 1.419, 2.007], [-2.007, 1.419, 2.007], [-14.047, 1.419, 2.007], [-10.033, 1.419, 2.007], [-4.013, 0.0, 2.007], [0.0, 0.0, 2.007], [-12.04, 0.0, 2.007], [-8.027, 0.0, 2.007], [-4.013, 4.257, 4.013], [0.0, 4.257, 4.013], [-12.04, 4.257, 4.013], [-8.027, 4.257, 4.013], [-2.007, 2.838, 4.013], [-14.047, 2.838, 4.013], [-10.033, 2.838, 4.013], [-6.02, 2.838, 4.013], [-2.007, 1.419, 6.02], [-14.047, 1.419, 6.02], [-10.033, 1.419, 6.02], [-6.02, 1.419, 6.02], [0.0, 0.0, 6.02], [-12.04, 0.0, 6.02], [-8.027, 0.0, 6.02], [-4.013, 0.0, 6.02], [-4.015, 4.272, 8.028], [-8.023, 4.258, 8.034], [-0.005, 4.254, 8.034], [-12.04, 4.243, 8.039], [-14.045, 2.822, 8.034], [-2.006, 2.843, 8.037], [-6.023, 2.845, 8.038], [-10.037, 2.824, 8.036], [-4.017, 0.087, 9.981], [-14.039, 1.342, 10.001], [-10.044, 1.359, 10.014], [-8.012, 5.68, 10.04], [-0.016, 5.656, 10.055], [-2.002, 1.483, 10.087], [-6.025, 1.502, 10.098], [-12.04, 5.562, 10.118], [-4.007, 4.593, 12.075], [-14.09, 2.523, 12.103], [-9.983, 2.551, 12.119], [-8.066, 4.443, 12.143], [-16.015, 4.395, 12.158], [-2.064, 2.801, 12.186], [-5.976, 2.848, 12.189], [-12.05, 4.18, 12.207], [-12.106, 0.782, 14.494], [-5.685, 0.628, 14.509], [-2.47, 0.637, 14.526], [-15.317, 0.733, 14.555], [-8.896, 0.715, 14.56], [-4.075, 3.444, 14.599], [-13.72, 3.616, 14.637], [-10.492, 3.604, 14.654], [-7.301, 3.494, 14.68], [-0.86, 3.515, 14.692], [-4.078, 1.59, 16.432], [-4.079, 5.385, 16.437], [-13.704, 5.481, 16.446], [-13.704, 1.679, 16.448], [-10.507, 5.475, 16.451], [-10.504, 1.67, 16.452], [-12.107, 2.615, 16.453], [-7.286, 5.417, 16.454], [-5.674, 4.46, 16.454], [-7.282, 1.608, 16.458], [-12.105, 4.547, 16.458], [-5.681, 2.531, 16.456], [-0.867, 5.431, 16.46], [-0.87, 1.621, 16.462], [-2.482, 4.468, 16.461], [-2.474, 2.537, 16.462], [-15.316, 4.524, 16.474], [-15.304, 2.589, 16.474], [-8.905, 2.576, 16.475], [-8.889, 4.512, 16.476], [-5.68, 0.677, 18.419], [-4.077, 3.515, 18.413], [-8.893, 0.699, 18.425], [-7.286, 3.523, 18.418], [-12.104, 0.721, 18.422], [-10.5, 3.55, 18.418], [-15.313, 0.712, 18.426], [-13.708, 3.558, 18.418], [-2.474, 0.685, 18.421], [-0.867, 3.536, 18.421], [-4.073, 5.415, 20.362], [-2.467, 2.587, 20.363], [-7.286, 5.41, 20.361], [-5.679, 2.575, 20.361], [-10.497, 5.422, 20.363], [-8.892, 2.58, 20.362], [-13.707, 5.434, 20.364], [-12.103, 2.595, 20.363], [-0.863, 5.43, 20.364], [-15.311, 2.599, 20.365], [-4.075, 1.643, 20.362], [-2.47, 4.486, 20.362], [-7.284, 1.639, 20.362], [-5.68, 4.474, 20.361], [-10.493, 1.651, 20.364], [-8.888, 4.479, 20.364], [-13.705, 1.663, 20.365], [-12.099, 4.493, 20.365], [-0.865, 1.658, 20.363], [-15.312, 4.498, 20.364], [-5.682, 0.685, 22.306], [-4.074, 3.537, 22.308], [-8.89, 0.677, 22.311], [-7.287, 3.514, 22.313], [-12.101, 0.701, 22.308], [-10.495, 3.524, 22.314], [-15.315, 0.724, 22.313], [-13.708, 3.553, 22.313], [-2.467, 0.714, 22.309], [-0.864, 3.561, 22.317]]}, "structure_relaxed_in_r2scan": {"lattice_angstrom": [[0.0, 5.676, 0.0], [-16.053, 0.0, 0.0], [-6.996, -0.017, 40.924]], "species": ["B", "B", "B", "B", "B", "B", "B", "B", "B", "B", "B", "B", "B", "B", "B", "B", "B", "B", "B", "B", "Gd", "Gd", "Gd", "Gd", "Gd", "Gd", "Gd", "Gd", "Gd", "Gd", "Ge", "Ge", "Ge", "Ge", "Ge", "Ge", "Ge", "Ge", "Ge", "Ge", "Ge", "Ge", "Ge", "Ge", "Ge", "Ge", "Ge", "Ge", "Ge", "Ge", "Ge", "Ge", "Ge", "Ge", "Ge", "Ge", "Ge", "Ge", "Ge", "Ge", "Ge", "Ge", "Ge", "Ge", "Ge", "Ge", "Ge", "Ge", "Ge", "Ge", "Ge", "Ge", "Ge", "Ge", "Ge", "Ge", "Ge", "Ge", "Ge", "Ge", "Ge", "Ge", "Ge", "Ge", "Ge", "Ge", "Ge", "Ge", "Ge", "Ge", "Ge", "Ge", "Ge", "Ge", "Ge", "Ge", "Ge", "Ge", "Ge", "Ge", "Ge", "Ge", "Ge", "Ge", "Ge", "Ge", "Ge", "Ge", "Ge", "Ge", "Ge", "Ge", "Ge", "Ge", "Ge", "Ge", "Ge", "Ge", "Ge", "Ge", "Ge", "Ge", "Ge", "Ge", "Ge", "Ge", "Ge", "Ge", "Ge", "Ge", "Ge", "Ge", "Ge", "Ge", "Gd", "Gd", "Gd", "Gd", "Gd", "Gd", "Gd", "Gd", "Gd", "Gd", "B", "B", "B", "B", "B", "B", "B", "B", "B", "B", "B", "B", "B", "B", "B", "B", "B", "B", "B", "B", "Gd", "Gd", "Gd", "Gd", "Gd", "Gd", "Gd", "Gd", "Gd", "Gd", "B", "B", "B", "B", "B", "B", "B", "B", "B", "B", "B", "B", "B", "B", "B", "B", "B", "B", "B", "B", "Gd", "Gd", "Gd", "Gd", "Gd", "Gd", "Gd", "Gd", "Gd", "Gd"], "cartesian_positions_angstrom": [[-5.105, 4.528, -16.515], [-5.119, 2.568, -16.514], [-14.746, 2.543, -16.509], [-14.757, 4.504, -16.514], [-11.525, 2.608, -16.509], [-11.534, 4.567, -16.501], [-13.134, 5.466, -16.49], [-13.143, 1.649, -16.489], [-8.327, 4.58, -16.491], [-8.331, 2.623, -16.502], [-6.728, 5.489, -16.486], [-6.722, 1.677, -16.483], [-1.902, 2.523, -16.489], [-1.9, 4.479, -16.5], [-3.504, 5.417, -16.479], [-3.499, 1.611, -16.484], [-0.302, 5.399, -16.474], [-9.929, 1.71, -16.468], [-0.303, 1.6, -16.478], [-9.927, 5.506, -16.474], [-13.145, 3.563, -14.72], [-6.706, 3.607, -14.702], [-3.522, 3.48, -14.683], [-0.285, 3.453, -14.659], [-9.936, 3.658, -14.645], [-5.11, 0.706, -14.566], [-14.751, 0.666, -14.554], [-11.53, 0.778, -14.538], [-8.33, 0.804, -14.518], [-1.901, 0.617, -14.511], [-1.996, 2.894, -12.148], [-8.07, 4.227, -12.145], [-11.981, 4.272, -12.137], [-14.119, 2.762, -12.123], [-5.964, 2.687, -12.1], [-4.06, 4.478, -12.08], [-16.034, 4.528, -12.06], [-10.042, 2.544, -12.051], [-2.01, 1.509, -10.079], [-8.02, 5.597, -10.073], [-12.05, 5.62, -10.065], [-14.037, 1.443, -10.05], [-6.032, 1.408, -10.023], [-4.002, 0.042, -9.998], [-0.011, 0.069, -9.978], [-10.03, 1.336, -9.97], [-2.008, 2.853, -8.024], [-14.042, 2.838, -8.026], [-6.022, 2.835, -8.023], [-10.033, 2.829, -8.02], [-12.045, 4.249, -8.026], [-8.022, 4.243, -8.024], [-4.011, 4.262, -8.021], [-0.0, 4.264, -8.02], [-14.047, 1.419, -6.02], [-10.033, 1.419, -6.02], [-6.02, 1.419, -6.02], [-2.007, 1.419, -6.02], [-12.04, 0.0, -6.02], [-8.027, 0.0, -6.02], [-4.013, 0.0, -6.02], [0.0, 0.0, -6.02], [-12.04, 4.257, -4.013], [-8.027, 4.257, -4.013], [-4.013, 4.257, -4.013], [0.0, 4.257, -4.013], [-10.033, 2.838, -4.013], [-6.02, 2.838, -4.013], [-2.007, 2.838, -4.013], [-14.047, 2.838, -4.013], [-10.033, 1.419, -2.007], [-6.02, 1.419, -2.007], [-2.007, 1.419, -2.007], [-14.047, 1.419, -2.007], [-8.027, 0.0, -2.007], [-4.013, 0.0, -2.007], [0.0, 0.0, -2.007], [-12.04, 0.0, -2.007], [-8.027, 4.257, 0.0], [-4.013, 4.257, 0.0], [0.0, 4.257, 0.0], [-12.04, 4.257, 0.0], [-6.02, 2.838, 0.0], [-2.007, 2.838, 0.0], [-14.047, 2.838, 0.0], [-10.033, 2.838, 0.0], [-6.02, 1.419, 2.007], [-2.007, 1.419, 2.007], [-14.047, 1.419, 2.007], [-10.033, 1.419, 2.007], [-4.013, 0.0, 2.007], [0.0, 0.0, 2.007], [-12.04, 0.0, 2.007], [-8.027, 0.0, 2.007], [-4.013, 4.257, 4.013], [0.0, 4.257, 4.013], [-12.04, 4.257, 4.013], [-8.027, 4.257, 4.013], [-2.007, 2.838, 4.013], [-14.047, 2.838, 4.013], [-10.033, 2.838, 4.013], [-6.02, 2.838, 4.013], [-2.007, 1.419, 6.02], [-14.047, 1.419, 6.02], [-10.033, 1.419, 6.02], [-6.02, 1.419, 6.02], [0.0, 0.0, 6.02], [-12.04, 0.0, 6.02], [-8.027, 0.0, 6.02], [-4.013, 0.0, 6.02], [-4.014, 4.262, 8.012], [-8.024, 4.255, 8.015], [-0.005, 4.252, 8.017], [-12.04, 4.236, 8.015], [-14.047, 2.83, 8.014], [-2.002, 2.846, 8.02], [-6.025, 2.849, 8.019], [-10.035, 2.831, 8.014], [-4.016, 0.082, 9.953], [-14.036, 1.347, 9.966], [-10.045, 1.366, 9.979], [-8.015, 5.677, 10.012], [-0.012, 5.654, 10.03], [-1.998, 1.473, 10.053], [-6.028, 1.489, 10.059], [-12.038, 5.58, 10.065], [-4.009, 4.55, 12.029], [-14.072, 2.569, 12.042], [-9.99, 2.603, 12.055], [-8.087, 4.39, 12.084], [-15.984, 4.34, 12.099], [-2.066, 2.83, 12.118], [-5.973, 2.86, 12.123], [-12.048, 4.193, 12.129], [-12.112, 0.798, 14.48], [-5.684, 0.612, 14.49], [-2.483, 0.631, 14.504], [-15.315, 0.742, 14.527], [-8.905, 0.712, 14.536], [-4.08, 3.428, 14.619], [-13.729, 3.634, 14.637], [-10.491, 3.614, 14.654], [-7.307, 3.486, 14.681], [-0.866, 3.52, 14.693], [-4.086, 1.581, 16.444], [-4.084, 5.379, 16.436], [-13.71, 5.489, 16.449], [-13.711, 1.687, 16.444], [-10.514, 5.481, 16.453], [-10.509, 1.674, 16.448], [-12.113, 2.61, 16.471], [-7.292, 5.415, 16.453], [-5.682, 4.468, 16.472], [-7.286, 1.6, 16.456], [-12.111, 4.567, 16.458], [-5.687, 2.508, 16.462], [-0.871, 5.437, 16.457], [-0.88, 1.619, 16.459], [-2.488, 4.48, 16.478], [-2.48, 2.518, 16.469], [-15.322, 4.544, 16.48], [-15.31, 2.582, 16.485], [-8.91, 2.563, 16.485], [-8.895, 4.525, 16.484], [-5.685, 0.662, 18.479], [-4.085, 3.496, 18.466], [-8.9, 0.695, 18.479], [-7.292, 3.51, 18.472], [-12.111, 0.731, 18.48], [-10.508, 3.56, 18.47], [-15.318, 0.722, 18.481], [-13.712, 3.577, 18.47], [-2.482, 0.68, 18.479], [-0.873, 3.538, 18.473], [-4.082, 5.4, 20.459], [-2.476, 2.574, 20.459], [-7.295, 5.395, 20.45], [-5.688, 2.557, 20.455], [-10.506, 5.414, 20.451], [-8.902, 2.564, 20.445], [-13.716, 5.432, 20.455], [-12.112, 2.586, 20.449], [-0.871, 5.423, 20.452], [-15.32, 2.592, 20.454], [-4.085, 1.647, 20.454], [-2.481, 4.495, 20.445], [-7.293, 1.64, 20.451], [-5.689, 4.479, 20.451], [-10.503, 1.659, 20.457], [-8.897, 4.487, 20.456], [-13.714, 1.677, 20.457], [-12.108, 4.509, 20.46], [-0.874, 1.67, 20.448], [-15.322, 4.514, 20.45], [-5.692, 0.672, 22.42], [-4.084, 3.531, 22.426], [-8.898, 0.666, 22.421], [-7.297, 3.494, 22.43], [-12.11, 0.703, 22.422], [-10.502, 3.514, 22.429], [-15.325, 0.734, 22.421], [-13.718, 3.564, 22.428], [-2.474, 0.714, 22.421], [-0.871, 3.575, 22.433]]}}], "notes_on_the_results": {"notes": ["at electron barriers under 0.28 eV the Fermi level is inside r²SCAN's own conduction band, whose electrons may hold the barrier up", "at hole barriers under 0.02 eV the Fermi level is inside r²SCAN's own valence band, whose holes may hold the barrier up", "the search could add or remove atoms at the chemical potentials given, as if from a reservoir, and the interface energy includes what that gained; had the two crystals been their only source, with pure elements left over, the same cells would give 1.12 J/m², or less if those elements reacted in turn"]}, "run_times": ["structure search with the learned potential PET-MAD, 8 runs (151 to 253 atoms): 409 to 1,419 s each on 16 vCPUs (AMD EPYC, Intel Xeon).", "r²SCAN relaxation in our DFT code, 3 runs (236 to 253 atoms): 604 to 1,979 s each on 60 vCPUs (AMD EPYC, Intel Xeon).", "r²SCAN single point in our DFT code, 4 runs (204 to 253 atoms): 338 to 2,807 s each on 60 vCPUs (AMD EPYC, Intel Xeon).", "r²SCAN relaxation in our DFT code (204 atoms): 2,195 s on 16 vCPUs (AMD EPYC)."]}